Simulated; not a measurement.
{"series": "Quadrupole couplings: added H atoms in amorphous In–Zn oxide (In:Zn = 1:3)", "what_changes": "the site", "about": "These values are gathered from the members' own records, and the series may have further members that aren't given here. A pair of members is compared in the methods that have both. The methods disagree on it if two put it in opposite orders, each by more than any stated margin, and it's otherwise too close to tell if one is within that margin. Signs are counted likewise. A percentage is null where the mean size is within the margin. Agreement between methods doesn't show that they're right.", "quantities": [{"quantity": "the size of ²H's C_Q at a hydroxyl's H at charge −1 (with two electrons trapped on metals), in MHz", "methods_and_checks": ["Plane-wave PAW DFT in VASP 6.6.1, with the potentials In_d, Ga_d_GW, Zn, O and H, at 450 eV, in a periodic amorphous cell of about 72 metal atoms, made self-consistent at the one k-point (¼, ¼, ¼). Each run begins with a rough one in PBEsol, which in a charged cell gives a BRMIX warning, as it starts from neutral atoms. Every run is a single point at a structure that r²SCAN relaxed in our DFT code, in a cell that a learned potential had quenched. A defect's structure is a minimum from a search about one site. It needn't be the lowest there, nor its charge the stable one. The cell has one defect for about 100 O, and a uniform background cancels any charge. Its O are matched to the perfect film's by the least movement, which also names any vacant site, and a distance from the defect is from the nearest of that site and its H. r²SCAN and LAK are meta-GGAs, and HSE06 is a screened hybrid. A quadrupole coupling, as NMR sees it, is C_Q = eQV_zz/h, where V_zz is the largest principal value in size of the electric field gradient at the nucleus, with the atoms at rest and no spin. η is that tensor's asymmetry, from 0 to 1, and near 1 the sign of C_Q means little. Q is 2.85783 for ²H, −25.58 for ¹⁷O, 772 for ¹¹⁵In, 107 for ⁷¹Ga and 122 for ⁶⁷Zn, in mb (Pyykkö, Mol. Phys. 116, 1328, 2018), the last good to 8%. The cores are frozen, so their polarisation is left out. The atoms described are any H, any hydroxyl's O, the nearest metal to any H on metal and, where electrons are trapped, the nearby metal or pair of metals whose spheres gain most s electrons in r²SCAN. Beside an H, those must also match the metals that hold the electrons in our DFT code. If that leaves no O or no metal, the most changed one is added, which is that within 4 Å whose 1s level the defect moves most, up or down. In, Ga and Zn count as bonded to O within 2.65, 2.35 and 2.5 Å, and to H within 2.45, 2.2 and 2.25, and H to O within 1.3. Against PySCF's r²SCAN with all electrons in 11 small molecules, the gradients at In, Ga and Zn were on average 10 to 12% too small with the usual potentials, and 2 to 4% with semicore ones, which free the next s and p shells. With either they were about 4% too small at O, and 3% too large at H. In four cells of amorphous InGaZnO₄, semicore potentials raised In's by 10%, Ga's by 9% and Zn's by 4%. No value here is corrected for that. In five defects' cells with the usual potentials, a cutoff of 600 eV or four k-points moved an element's in r²SCAN by under 1% on average. No larger cell was tried, and no second code has repeated a film. Against seven measured couplings of Zn, Ga and O in crystalline oxides and hydroxides, r²SCAN's median miss was 20%, which misses our bar of 15%, LAK's 20% and HSE06's 18%. r²SCAN's were 20 to 26% too small at three Ga, 43% at the one Zn, and up to 17% too large at three O. With semicore potentials, which we tried afterwards, its median miss was 18%. We found none at In or H, or in a film."], "members": [{"note": "Its form is shallow in r²SCAN, and may ionise in a larger cell. Its form leaves a lasting rearrangement of the film. Its form is of a sort that in HSE06 is almost never as stable as charge +1, except in Ga-rich films with no In.", "r²SCAN": 0.235, "LAK": 0.234, "HSE06": 0.237}, {"note": "Its form is shallow in r²SCAN, and may ionise in a larger cell. Its form is of a sort that in HSE06 is almost never as stable as charge +1, except in Ga-rich films with no In.", "r²SCAN": 0.233, "LAK": 0.228, "HSE06": 0.232}, {"note": "Its form is shallow in r²SCAN, and may ionise in a larger cell. Its form leaves a lasting rearrangement of the film. Its form lies over another that a wider search found at its site. Its form is of a sort that in HSE06 is almost never as stable as charge +1, except in Ga-rich films with no In.", "r²SCAN": 0.133, "LAK": 0.127, "HSE06": 0.132}, {"note": "Its form is shallow in r²SCAN, and may ionise in a larger cell. Its form leaves a lasting rearrangement of the film. Its form is of a sort that in HSE06 is almost never as stable as charge +1, except in Ga-rich films with no In.", "r²SCAN": 0.264, "LAK": 0.264, "HSE06": 0.266}, {"note": "Its form leaves a lasting rearrangement of the film. Its form is of a sort that in HSE06 is almost never as stable as charge +1, except in Ga-rich films with no In.", "r²SCAN": 0.295, "LAK": 0.295, "HSE06": 0.296}, {"note": "Its form is shallow in r²SCAN, and may ionise in a larger cell. Its form is of a sort that in HSE06 is almost never as stable as charge +1, except in Ga-rich films with no In.", "r²SCAN": 0.168, "LAK": 0.163, "HSE06": 0.168}, {"note": "Its form is shallow in r²SCAN, and may ionise in a larger cell. Its form leaves a lasting rearrangement of the film. Its form is of a sort that in HSE06 is almost never as stable as charge +1, except in Ga-rich films with no In.", "r²SCAN": 0.093, "LAK": 0.085, "HSE06": 0.091}, {"note": "Its form is shallow in r²SCAN, and may ionise in a larger cell. Its form leaves a lasting rearrangement of the film. Its form is of a sort that in HSE06 is almost never as stable as charge +1, except in Ga-rich films with no In.", "r²SCAN": 0.274, "LAK": 0.272, "HSE06": 0.275}, {"note": "Its form is shallow in r²SCAN, and may ionise in a larger cell. Its form is of a sort that in HSE06 is almost never as stable as charge +1, except in Ga-rich films with no In.", "r²SCAN": 0.176, "LAK": 0.172, "HSE06": 0.177}, {"note": "Its form is shallow in r²SCAN, and may ionise in a larger cell. Its form is of a sort that in HSE06 is almost never as stable as charge +1, except in Ga-rich films with no In.", "r²SCAN": 0.212, "LAK": 0.21, "HSE06": 0.212}, {"note": "Its form is shallow in r²SCAN, and may ionise in a larger cell. Its form leaves a lasting rearrangement of the film. Its form is of a sort that in HSE06 is almost never as stable as charge +1, except in Ga-rich films with no In.", "r²SCAN": 0.249, "LAK": 0.248, "HSE06": 0.252}, {"note": "Its form is shallow in r²SCAN, and may ionise in a larger cell. Its form is of a sort that in HSE06 is almost never as stable as charge +1, except in Ga-rich films with no In."}, {"note": "Its form is shallow in r²SCAN, and may ionise in a larger cell. Its form is of a sort that in HSE06 is almost never as stable as charge +1, except in Ga-rich films with no In.", "r²SCAN": 0.258, "LAK": 0.257, "HSE06": 0.26}, {"note": "Its form is shallow in r²SCAN, and may ionise in a larger cell. Its form is of a sort that in HSE06 is almost never as stable as charge +1, except in Ga-rich films with no In.", "r²SCAN": 0.268, "LAK": 0.266, "HSE06": 0.269}, {"note": "Its form is shallow in r²SCAN, and may ionise in a larger cell. Its form is of a sort that in HSE06 is almost never as stable as charge +1, except in Ga-rich films with no In.", "r²SCAN": 0.269, "LAK": 0.269, "HSE06": 0.27}, {"note": "Its form is shallow in r²SCAN, and may ionise in a larger cell. Its form lies over another that a wider search found at its site. Its form is of a sort that in HSE06 is almost never as stable as charge +1, except in Ga-rich films with no In.", "r²SCAN": 0.24, "LAK": 0.237, "HSE06": 0.241}, {"note": "Its form is shallow in r²SCAN, and may ionise in a larger cell. Its form leaves a lasting rearrangement of the film. Its form is of a sort that in HSE06 is almost never as stable as charge +1, except in Ga-rich films with no In.", "r²SCAN": 0.23, "LAK": 0.227, "HSE06": 0.231}, {"note": "Its form is shallow in r²SCAN, and may ionise in a larger cell. Its form is of a sort that in HSE06 is almost never as stable as charge +1, except in Ga-rich films with no In."}, {"note": "Its form is shallow in r²SCAN, and may ionise in a larger cell. Its form is of a sort that in HSE06 is almost never as stable as charge +1, except in Ga-rich films with no In.", "r²SCAN": 0.247, "LAK": 0.246, "HSE06": 0.249}, {"note": "Its form is shallow in r²SCAN, and may ionise in a larger cell. Its form leaves a lasting rearrangement of the film. Its form is of a sort that in HSE06 is almost never as stable as charge +1, except in Ga-rich films with no In.", "r²SCAN": 0.288, "LAK": 0.288, "HSE06": 0.289}, {"note": "Its form is shallow in r²SCAN, and may ionise in a larger cell. Its form leaves a lasting rearrangement of the film. Its form lies over another that a wider search found at its site. Its form is of a sort that in HSE06 is almost never as stable as charge +1, except in Ga-rich films with no In.", "r²SCAN": 0.273, "LAK": 0.273, "HSE06": 0.273}, {"note": "Its form is shallow in r²SCAN, and may ionise in a larger cell. Its form leaves a lasting rearrangement of the film. Its form is of a sort that in HSE06 is almost never as stable as charge +1, except in Ga-rich films with no In.", "r²SCAN": 0.176, "LAK": 0.173, "HSE06": 0.176}, {"note": "Its form is shallow in r²SCAN, and may ionise in a larger cell. Its form leaves a lasting rearrangement of the film. Its form is of a sort that in HSE06 is almost never as stable as charge +1, except in Ga-rich films with no In.", "r²SCAN": 0.274, "LAK": 0.274, "HSE06": 0.276}, {"note": "Its form is shallow in r²SCAN, and may ionise in a larger cell. Its form leaves a lasting rearrangement of the film. Its form is of a sort that in HSE06 is almost never as stable as charge +1, except in Ga-rich films with no In.", "r²SCAN": 0.297, "LAK": 0.298, "HSE06": 0.3}, {"note": "Its form is shallow in r²SCAN, and may ionise in a larger cell. Its form leaves a lasting rearrangement of the film. Its form is of a sort that in HSE06 is almost never as stable as charge +1, except in Ga-rich films with no In.", "r²SCAN": 0.301, "LAK": 0.301, "HSE06": 0.303}, {"note": "Its form is shallow in r²SCAN, and may ionise in a larger cell. Its form is of a sort that in HSE06 is almost never as stable as charge +1, except in Ga-rich films with no In.", "r²SCAN": 0.185, "LAK": 0.181, "HSE06": 0.184}, {"note": "Its form is shallow in r²SCAN, and may ionise in a larger cell. Its form is of a sort that in HSE06 is almost never as stable as charge +1, except in Ga-rich films with no In.", "r²SCAN": 0.233, "LAK": 0.231, "HSE06": 0.236}, {"note": "Its form is shallow in r²SCAN, and may ionise in a larger cell. Its form leaves a lasting rearrangement of the film. Its form is of a sort that in HSE06 is almost never as stable as charge +1, except in Ga-rich films with no In.", "r²SCAN": 0.257, "LAK": 0.257, "HSE06": 0.259}, {"note": "Its form is shallow in r²SCAN, and may ionise in a larger cell. Its form lies over another that a wider search found at its site. Its form is of a sort that in HSE06 is almost never as stable as charge +1, except in Ga-rich films with no In.", "r²SCAN": 0.245, "LAK": 0.245, "HSE06": 0.248}]}, {"quantity": "the size of ²H's C_Q at an H on metal at charge −1, in MHz", "methods_and_checks": ["Plane-wave PAW DFT in VASP 6.6.1, with the potentials In_d, Ga_d_GW, Zn, O and H, at 450 eV, in a periodic amorphous cell of about 72 metal atoms, made self-consistent at the one k-point (¼, ¼, ¼). Each run begins with a rough one in PBEsol, which in a charged cell gives a BRMIX warning, as it starts from neutral atoms. Every run is a single point at a structure that r²SCAN relaxed in our DFT code, in a cell that a learned potential had quenched. A defect's structure is a minimum from a search about one site. It needn't be the lowest there, nor its charge the stable one. The cell has one defect for about 100 O, and a uniform background cancels any charge. Its O are matched to the perfect film's by the least movement, which also names any vacant site, and a distance from the defect is from the nearest of that site and its H. r²SCAN and LAK are meta-GGAs, and HSE06 is a screened hybrid. A quadrupole coupling, as NMR sees it, is C_Q = eQV_zz/h, where V_zz is the largest principal value in size of the electric field gradient at the nucleus, with the atoms at rest and no spin. η is that tensor's asymmetry, from 0 to 1, and near 1 the sign of C_Q means little. Q is 2.85783 for ²H, −25.58 for ¹⁷O, 772 for ¹¹⁵In, 107 for ⁷¹Ga and 122 for ⁶⁷Zn, in mb (Pyykkö, Mol. Phys. 116, 1328, 2018), the last good to 8%. The cores are frozen, so their polarisation is left out. The atoms described are any H, any hydroxyl's O, the nearest metal to any H on metal and, where electrons are trapped, the nearby metal or pair of metals whose spheres gain most s electrons in r²SCAN. Beside an H, those must also match the metals that hold the electrons in our DFT code. If that leaves no O or no metal, the most changed one is added, which is that within 4 Å whose 1s level the defect moves most, up or down. In, Ga and Zn count as bonded to O within 2.65, 2.35 and 2.5 Å, and to H within 2.45, 2.2 and 2.25, and H to O within 1.3. Against PySCF's r²SCAN with all electrons in 11 small molecules, the gradients at In, Ga and Zn were on average 10 to 12% too small with the usual potentials, and 2 to 4% with semicore ones, which free the next s and p shells. With either they were about 4% too small at O, and 3% too large at H. In four cells of amorphous InGaZnO₄, semicore potentials raised In's by 10%, Ga's by 9% and Zn's by 4%. No value here is corrected for that. In five defects' cells with the usual potentials, a cutoff of 600 eV or four k-points moved an element's in r²SCAN by under 1% on average. No larger cell was tried, and no second code has repeated a film. Against seven measured couplings of Zn, Ga and O in crystalline oxides and hydroxides, r²SCAN's median miss was 20%, which misses our bar of 15%, LAK's 20% and HSE06's 18%. r²SCAN's were 20 to 26% too small at three Ga, 43% at the one Zn, and up to 17% too large at three O. With semicore potentials, which we tried afterwards, its median miss was 18%. We found none at In or H, or in a film."], "members": [{"note": "Its form is of a sort that usually isn't the lowest at this charge.", "r²SCAN": 0.064, "LAK": 0.065, "HSE06": 0.066}, {"note": "Its form is of a sort that usually isn't the lowest at this charge.", "r²SCAN": 0.048, "LAK": 0.049, "HSE06": 0.05}, {"note": "Its form is of a sort that usually isn't the lowest at this charge.", "r²SCAN": 0.05, "LAK": 0.051, "HSE06": 0.053}, {"note": "Its form leaves a lasting rearrangement of the film. Its form is of a sort that usually isn't the lowest at this charge.", "r²SCAN": 0.074, "LAK": 0.076, "HSE06": 0.078}, {"note": "Its form is of a sort that usually isn't the lowest at this charge.", "r²SCAN": 0.031, "LAK": 0.032, "HSE06": 0.033}, {"note": "Its form leaves a lasting rearrangement of the film. Its form is of a sort that usually isn't the lowest at this charge.", "r²SCAN": 0.063, "LAK": 0.064, "HSE06": 0.066}, {"note": "Its form leaves a lasting rearrangement of the film. Its form is of a sort that usually isn't the lowest at this charge.", "r²SCAN": 0.064, "LAK": 0.065, "HSE06": 0.066}, {"note": "Its form leaves a lasting rearrangement of the film. Its form is of a sort that usually isn't the lowest at this charge.", "r²SCAN": 0.057, "LAK": 0.058, "HSE06": 0.059}, {"note": "Its form is of a sort that usually isn't the lowest at this charge.", "r²SCAN": 0.04, "LAK": 0.041, "HSE06": 0.042}, {"note": "Its form is of a sort that usually isn't the lowest at this charge.", "r²SCAN": 0.041, "LAK": 0.043, "HSE06": 0.042}, {"note": "Its form is of a sort that usually isn't the lowest at this charge.", "r²SCAN": 0.054, "LAK": 0.056, "HSE06": 0.056}, {"note": "Its form leaves a lasting rearrangement of the film. Its form is of a sort that usually isn't the lowest at this charge.", "r²SCAN": 0.05, "LAK": 0.052, "HSE06": 0.051}, {"note": "Its form is of a sort that usually isn't the lowest at this charge.", "r²SCAN": 0.04, "LAK": 0.041, "HSE06": 0.041}, {"note": "Its form is of a sort that usually isn't the lowest at this charge.", "r²SCAN": 0.056, "LAK": 0.058, "HSE06": 0.058}, {"note": "Its form is of a sort that usually isn't the lowest at this charge.", "r²SCAN": 0.06, "LAK": 0.062, "HSE06": 0.062}, {"note": "Its form leaves a lasting rearrangement of the film. Its form is of a sort that usually isn't the lowest at this charge.", "r²SCAN": 0.026, "LAK": 0.027, "HSE06": 0.027}, {"note": "Its form is of a sort that usually isn't the lowest at this charge.", "r²SCAN": 0.058, "LAK": 0.059, "HSE06": 0.06}, {"note": "Its form is shallow in r²SCAN, and may ionise in a larger cell. Its form is of a sort that usually isn't the lowest at this charge.", "r²SCAN": 0.061, "LAK": 0.063, "HSE06": 0.063}, {"note": "Its form leaves a lasting rearrangement of the film. Its form is of a sort that usually isn't the lowest at this charge.", "r²SCAN": 0.082, "LAK": 0.084, "HSE06": 0.085}, {"note": "Its form is of a sort that usually isn't the lowest at this charge.", "r²SCAN": 0.059, "LAK": 0.06, "HSE06": 0.061}, {"note": "Its form is of a sort that usually isn't the lowest at this charge.", "r²SCAN": 0.05, "LAK": 0.051, "HSE06": 0.051}, {"note": "Its form is of a sort that usually isn't the lowest at this charge.", "r²SCAN": 0.055, "LAK": 0.057, "HSE06": 0.055}, {"note": "Its form leaves a lasting rearrangement of the film. Its form is of a sort that usually isn't the lowest at this charge.", "r²SCAN": 0.053, "LAK": 0.055, "HSE06": 0.055}, {"note": "Its form leaves a lasting rearrangement of the film. Its form is of a sort that usually isn't the lowest at this charge.", "r²SCAN": 0.071, "LAK": 0.074, "HSE06": 0.072}, {"note": "Its form is of a sort that usually isn't the lowest at this charge.", "r²SCAN": 0.073, "LAK": 0.075, "HSE06": 0.074}, {"note": "Its form is of a sort that usually isn't the lowest at this charge.", "r²SCAN": 0.058, "LAK": 0.06, "HSE06": 0.06}, {"note": "Its form is of a sort that usually isn't the lowest at this charge. Its form relaxes to another structure in HSE06.", "r²SCAN": 0.048, "LAK": 0.05, "HSE06": 0.049}, {"note": "Its form is of a sort that usually isn't the lowest at this charge.", "r²SCAN": 0.088, "LAK": 0.091, "HSE06": 0.09}], "agreement": {"margin": 0.002, "all methods": {"on_each_member's_sign": {"agree": 28, "disagree": 0}, "on_each_pair's_order": {"agree": 330, "disagree": 0, "too_close_to_tell": 48}}, "LAK against r²SCAN": {"on_each_member's_sign": {"agree": 28, "disagree": 0}, "on_each_pair's_order": {"agree": 332, "disagree": 0, "too_close_to_tell": 46}, "mean_difference": 0.00161, "mean_absolute_difference_as_percent_of_the_mean_size": 2.9, "mean_absolute_difference_in_changes_between_members_as_percent_of_their_mean_size": 4.1}, "HSE06 against r²SCAN": {"on_each_member's_sign": {"agree": 28, "disagree": 0}, "on_each_pair's_order": {"agree": 337, "disagree": 0, "too_close_to_tell": 41}, "mean_difference": 0.00182, "mean_absolute_difference_as_percent_of_the_mean_size": 3.2, "mean_absolute_difference_in_changes_between_members_as_percent_of_their_mean_size": 5.4}}}, {"quantity": "the size of ²H's C_Q at a hydroxyl's H at charge +1, in MHz", "methods_and_checks": ["Plane-wave PAW DFT in VASP 6.6.1, with the potentials In_d, Ga_d_GW, Zn, O and H, at 450 eV, in a periodic amorphous cell of about 72 metal atoms, made self-consistent at the one k-point (¼, ¼, ¼). Each run begins with a rough one in PBEsol, which in a charged cell gives a BRMIX warning, as it starts from neutral atoms. Every run is a single point at a structure that r²SCAN relaxed in our DFT code, in a cell that a learned potential had quenched. A defect's structure is a minimum from a search about one site. It needn't be the lowest there, nor its charge the stable one. The cell has one defect for about 100 O, and a uniform background cancels any charge. Its O are matched to the perfect film's by the least movement, which also names any vacant site, and a distance from the defect is from the nearest of that site and its H. r²SCAN and LAK are meta-GGAs, and HSE06 is a screened hybrid. A quadrupole coupling, as NMR sees it, is C_Q = eQV_zz/h, where V_zz is the largest principal value in size of the electric field gradient at the nucleus, with the atoms at rest and no spin. η is that tensor's asymmetry, from 0 to 1, and near 1 the sign of C_Q means little. Q is 2.85783 for ²H, −25.58 for ¹⁷O, 772 for ¹¹⁵In, 107 for ⁷¹Ga and 122 for ⁶⁷Zn, in mb (Pyykkö, Mol. Phys. 116, 1328, 2018), the last good to 8%. The cores are frozen, so their polarisation is left out. The atoms described are any H, any hydroxyl's O, the nearest metal to any H on metal and, where electrons are trapped, the nearby metal or pair of metals whose spheres gain most s electrons in r²SCAN. Beside an H, those must also match the metals that hold the electrons in our DFT code. If that leaves no O or no metal, the most changed one is added, which is that within 4 Å whose 1s level the defect moves most, up or down. In, Ga and Zn count as bonded to O within 2.65, 2.35 and 2.5 Å, and to H within 2.45, 2.2 and 2.25, and H to O within 1.3. Against PySCF's r²SCAN with all electrons in 11 small molecules, the gradients at In, Ga and Zn were on average 10 to 12% too small with the usual potentials, and 2 to 4% with semicore ones, which free the next s and p shells. With either they were about 4% too small at O, and 3% too large at H. In four cells of amorphous InGaZnO₄, semicore potentials raised In's by 10%, Ga's by 9% and Zn's by 4%. No value here is corrected for that. In five defects' cells with the usual potentials, a cutoff of 600 eV or four k-points moved an element's in r²SCAN by under 1% on average. No larger cell was tried, and no second code has repeated a film. Against seven measured couplings of Zn, Ga and O in crystalline oxides and hydroxides, r²SCAN's median miss was 20%, which misses our bar of 15%, LAK's 20% and HSE06's 18%. r²SCAN's were 20 to 26% too small at three Ga, 43% at the one Zn, and up to 17% too large at three O. With semicore potentials, which we tried afterwards, its median miss was 18%. We found none at In or H, or in a film."], "members": [{"r²SCAN": 0.157, "LAK": 0.152, "HSE06": 0.157}, {"r²SCAN": 0.292, "LAK": 0.293, "HSE06": 0.294}, {"r²SCAN": 0.234, "LAK": 0.232, "HSE06": 0.234}, {"note": "Its form leaves a lasting rearrangement of the film. Its form lies over another that a wider search found at its site.", "r²SCAN": 0.168, "LAK": 0.164, "HSE06": 0.168}, {"note": "Its form leaves a lasting rearrangement of the film.", "r²SCAN": 0.205, "LAK": 0.202, "HSE06": 0.206}, {"r²SCAN": 0.205, "LAK": 0.203, "HSE06": 0.206}, {"r²SCAN": 0.184, "LAK": 0.18, "HSE06": 0.184}, {"note": "Its form lies over another that a wider search found at its site.", "r²SCAN": 0.272, "LAK": 0.272, "HSE06": 0.274}, {"r²SCAN": 0.137, "LAK": 0.13, "HSE06": 0.136}, {"note": "Its form leaves a lasting rearrangement of the film.", "r²SCAN": 0.181, "LAK": 0.178, "HSE06": 0.181}, {"note": "Its form lies over another that a wider search found at its site.", "r²SCAN": 0.295, "LAK": 0.296, "HSE06": 0.298}, {"note": "Its form leaves a lasting rearrangement of the film.", "r²SCAN": 0.281, "LAK": 0.281, "HSE06": 0.284}, {"note": "Its form leaves a lasting rearrangement of the film.", "r²SCAN": 0.201, "LAK": 0.198, "HSE06": 0.202}, {"r²SCAN": 0.283, "LAK": 0.283, "HSE06": 0.285}, {"note": "Its form leaves a lasting rearrangement of the film.", "r²SCAN": 0.242, "LAK": 0.24, "HSE06": 0.243}, {"r²SCAN": 0.208, "LAK": 0.206, "HSE06": 0.208}, {"note": "Its form leaves a lasting rearrangement of the film. Its form lies over another that a wider search found at its site.", "r²SCAN": 0.235, "LAK": 0.234, "HSE06": 0.236}, {"note": "Its form leaves a lasting rearrangement of the film.", "r²SCAN": 0.127, "LAK": 0.122, "HSE06": 0.126}, {"r²SCAN": 0.236, "LAK": 0.234, "HSE06": 0.237}, {"r²SCAN": 0.078, "LAK": 0.071, "HSE06": 0.076}, {"r²SCAN": 0.151, "LAK": 0.147, "HSE06": 0.151}, {"r²SCAN": 0.278, "LAK": 0.278, "HSE06": 0.28}, {"note": "Its form leaves a lasting rearrangement of the film. Its form lies over another that a wider search found at its site.", "r²SCAN": 0.193, "LAK": 0.191, "HSE06": 0.193}, {"note": "Its form leaves a lasting rearrangement of the film.", "r²SCAN": 0.189, "LAK": 0.186, "HSE06": 0.189}, {"note": "Its form leaves a lasting rearrangement of the film.", "r²SCAN": 0.185, "LAK": 0.183, "HSE06": 0.186}, {"r²SCAN": 0.252, "LAK": 0.25, "HSE06": 0.253}, {"r²SCAN": 0.278, "LAK": 0.278, "HSE06": 0.28}, {"note": "Its form lies over another that a wider search found at its site.", "r²SCAN": 0.269, "LAK": 0.269, "HSE06": 0.272}, {"r²SCAN": 0.296, "LAK": 0.297, "HSE06": 0.298}, {"note": "Its form lies over another that a wider search found at its site.", "r²SCAN": 0.184, "LAK": 0.181, "HSE06": 0.185}]}, {"quantity": "the size of ¹⁷O's C_Q at the most changed O within 4 Å at charge −1, in MHz", "methods_and_checks": ["Plane-wave PAW DFT in VASP 6.6.1, with the potentials In_d, Ga_d_GW, Zn, O and H, at 450 eV, in a periodic amorphous cell of about 72 metal atoms, made self-consistent at the one k-point (¼, ¼, ¼). Each run begins with a rough one in PBEsol, which in a charged cell gives a BRMIX warning, as it starts from neutral atoms. Every run is a single point at a structure that r²SCAN relaxed in our DFT code, in a cell that a learned potential had quenched. A defect's structure is a minimum from a search about one site. It needn't be the lowest there, nor its charge the stable one. The cell has one defect for about 100 O, and a uniform background cancels any charge. Its O are matched to the perfect film's by the least movement, which also names any vacant site, and a distance from the defect is from the nearest of that site and its H. r²SCAN and LAK are meta-GGAs, and HSE06 is a screened hybrid. A quadrupole coupling, as NMR sees it, is C_Q = eQV_zz/h, where V_zz is the largest principal value in size of the electric field gradient at the nucleus, with the atoms at rest and no spin. η is that tensor's asymmetry, from 0 to 1, and near 1 the sign of C_Q means little. Q is 2.85783 for ²H, −25.58 for ¹⁷O, 772 for ¹¹⁵In, 107 for ⁷¹Ga and 122 for ⁶⁷Zn, in mb (Pyykkö, Mol. Phys. 116, 1328, 2018), the last good to 8%. The cores are frozen, so their polarisation is left out. The atoms described are any H, any hydroxyl's O, the nearest metal to any H on metal and, where electrons are trapped, the nearby metal or pair of metals whose spheres gain most s electrons in r²SCAN. Beside an H, those must also match the metals that hold the electrons in our DFT code. If that leaves no O or no metal, the most changed one is added, which is that within 4 Å whose 1s level the defect moves most, up or down. In, Ga and Zn count as bonded to O within 2.65, 2.35 and 2.5 Å, and to H within 2.45, 2.2 and 2.25, and H to O within 1.3. Against PySCF's r²SCAN with all electrons in 11 small molecules, the gradients at In, Ga and Zn were on average 10 to 12% too small with the usual potentials, and 2 to 4% with semicore ones, which free the next s and p shells. With either they were about 4% too small at O, and 3% too large at H. In four cells of amorphous InGaZnO₄, semicore potentials raised In's by 10%, Ga's by 9% and Zn's by 4%. No value here is corrected for that. In five defects' cells with the usual potentials, a cutoff of 600 eV or four k-points moved an element's in r²SCAN by under 1% on average. No larger cell was tried, and no second code has repeated a film. Against seven measured couplings of Zn, Ga and O in crystalline oxides and hydroxides, r²SCAN's median miss was 20%, which misses our bar of 15%, LAK's 20% and HSE06's 18%. r²SCAN's were 20 to 26% too small at three Ga, 43% at the one Zn, and up to 17% too large at three O. With semicore potentials, which we tried afterwards, its median miss was 18%. We found none at In or H, or in a film."], "members": [{"member": "cell 1, site 129, O 111 (In2Zn2)", "note": "Its form is of a sort that usually isn't the lowest at this charge.", "r²SCAN": 2.42, "LAK": 2.31, "HSE06": 2.5}, {"member": "cell 1, site 89, O 145 (InZn3)", "note": "Its form is of a sort that usually isn't the lowest at this charge.", "r²SCAN": 4.29, "LAK": 3.92, "HSE06": 4.5}, {"member": "cell 1, site 91, O 107 (InZn3)", "note": "Its form is of a sort that usually isn't the lowest at this charge.", "r²SCAN": 1.04, "LAK": 1.02, "HSE06": 1.06}, {"member": "cell 1, site 94, O 115 (InZn3)", "note": "Its form leaves a lasting rearrangement of the film. Its form is of a sort that usually isn't the lowest at this charge.", "r²SCAN": 1.78, "LAK": 1.69, "HSE06": 1.99}, {"member": "cell 2, site 113, O 125 (In2Zn2)", "note": "Its form is of a sort that usually isn't the lowest at this charge.", "r²SCAN": 1.85, "LAK": 1.75, "HSE06": 1.86}, {"member": "cell 2, site 122, O 145 (In3Zn2)", "note": "Its form leaves a lasting rearrangement of the film. Its form is of a sort that usually isn't the lowest at this charge.", "r²SCAN": 1.68, "LAK": 1.62, "HSE06": 1.77}, {"member": "cell 2, site 130, O 130 (In2Zn2)", "note": "Its form leaves a lasting rearrangement of the film. Its form is of a sort that usually isn't the lowest at this charge.", "r²SCAN": 2.32, "LAK": 2.19, "HSE06": 2.45}, {"member": "cell 2, site 141, O 128 (InZn3)", "note": "Its form leaves a lasting rearrangement of the film. Its form is of a sort that usually isn't the lowest at this charge.", "r²SCAN": 1.43, "LAK": 1.35, "HSE06": 1.53}, {"member": "cell 3, site 102, O 96 (InZn3)", "note": "Its form is of a sort that usually isn't the lowest at this charge.", "r²SCAN": 2.19, "LAK": 2.05, "HSE06": 2.31}, {"member": "cell 3, site 128, O 141 (In2Zn2)", "note": "Its form is of a sort that usually isn't the lowest at this charge.", "r²SCAN": 0.63, "LAK": 0.5, "HSE06": 0.8}, {"member": "cell 3, site 134, O 84 (Zn3)", "note": "Its form is of a sort that usually isn't the lowest at this charge.", "r²SCAN": 4.85, "LAK": 4.56, "HSE06": 5.02}, {"member": "cell 3, site 77, O 92 (Zn4)", "note": "Its form leaves a lasting rearrangement of the film. Its form is of a sort that usually isn't the lowest at this charge.", "r²SCAN": 4.54, "LAK": 4.36, "HSE06": 4.7}, {"member": "cell 4, site 100, O 135 (InZn3)", "note": "Its form is of a sort that usually isn't the lowest at this charge.", "r²SCAN": 3.05, "LAK": 2.91, "HSE06": 3.24}, {"member": "cell 4, site 120, O 114 (InZn3)", "note": "Its form is of a sort that usually isn't the lowest at this charge.", "r²SCAN": 3.12, "LAK": 3.08, "HSE06": 3.15}, {"member": "cell 4, site 144, O 109 (In2Zn2)", "note": "Its form is of a sort that usually isn't the lowest at this charge.", "r²SCAN": 2.66, "LAK": 2.6, "HSE06": 2.75}, {"member": "cell 4, site 77, O 75 (InZn3)", "note": "Its form leaves a lasting rearrangement of the film. Its form is of a sort that usually isn't the lowest at this charge.", "r²SCAN": 2.79, "LAK": 2.64}, {"note": "Its form is of a sort that usually isn't the lowest at this charge.", "r²SCAN": 4.87, "LAK": 4.59, "HSE06": 5.1}, {"member": "cell 5, site 138, O 116 (InZn3)", "note": "Its form is shallow in r²SCAN, and may ionise in a larger cell. Its form is of a sort that usually isn't the lowest at this charge.", "r²SCAN": 2.5, "LAK": 2.43, "HSE06": 2.57}, {"member": "cell 5, site 72, O 92 (Zn4)", "note": "Its form leaves a lasting rearrangement of the film. Its form is of a sort that usually isn't the lowest at this charge.", "r²SCAN": 1.98, "LAK": 1.87, "HSE06": 2.03}, {"member": "cell 5, site 93, O 133 (InZn3)", "note": "Its form is of a sort that usually isn't the lowest at this charge.", "r²SCAN": 4.95, "LAK": 4.67, "HSE06": 5.15}, {"member": "cell 6, site 104, O 107 (In2Zn2)", "note": "Its form is of a sort that usually isn't the lowest at this charge.", "r²SCAN": 1.74, "LAK": 1.62, "HSE06": 1.83}, {"member": "cell 6, site 133, O 149 (Zn4)", "note": "Its form is of a sort that usually isn't the lowest at this charge.", "r²SCAN": 2.66, "LAK": 2.49, "HSE06": 2.73}, {"member": "cell 6, site 146, O 146 (InZn3)", "note": "Its form leaves a lasting rearrangement of the film. Its form is of a sort that usually isn't the lowest at this charge.", "r²SCAN": 2.58, "LAK": 2.4, "HSE06": 2.72}, {"member": "cell 6, site 74, O 149 (Zn4)", "note": "Its form leaves a lasting rearrangement of the film. Its form is of a sort that usually isn't the lowest at this charge.", "r²SCAN": 2.0, "LAK": 1.95, "HSE06": 2.06}, {"member": "cell 7, site 129, O 82 (InZn3)", "note": "Its form is of a sort that usually isn't the lowest at this charge.", "r²SCAN": 2.13, "LAK": 1.95, "HSE06": 2.29}, {"member": "cell 7, site 131, O 78 (Zn4)", "note": "Its form is of a sort that usually isn't the lowest at this charge.", "r²SCAN": 3.09, "LAK": 2.98, "HSE06": 3.16}, {"member": "cell 7, site 83, O 102 (InZn3)", "note": "Its form is of a sort that usually isn't the lowest at this charge. Its form relaxes to another structure in HSE06.", "r²SCAN": 3.62, "LAK": 3.32, "HSE06": 3.81}, {"member": "cell 7, site 93, O 135 (In2Zn2)", "note": "Its form is of a sort that usually isn't the lowest at this charge.", "r²SCAN": 1.85, "LAK": 1.69, "HSE06": 2.04}]}, {"quantity": "the size of ¹⁷O's C_Q at a hydroxyl's O at charge +1, in MHz", "methods_and_checks": ["Plane-wave PAW DFT in VASP 6.6.1, with the potentials In_d, Ga_d_GW, Zn, O and H, at 450 eV, in a periodic amorphous cell of about 72 metal atoms, made self-consistent at the one k-point (¼, ¼, ¼). Each run begins with a rough one in PBEsol, which in a charged cell gives a BRMIX warning, as it starts from neutral atoms. Every run is a single point at a structure that r²SCAN relaxed in our DFT code, in a cell that a learned potential had quenched. A defect's structure is a minimum from a search about one site. It needn't be the lowest there, nor its charge the stable one. The cell has one defect for about 100 O, and a uniform background cancels any charge. Its O are matched to the perfect film's by the least movement, which also names any vacant site, and a distance from the defect is from the nearest of that site and its H. r²SCAN and LAK are meta-GGAs, and HSE06 is a screened hybrid. A quadrupole coupling, as NMR sees it, is C_Q = eQV_zz/h, where V_zz is the largest principal value in size of the electric field gradient at the nucleus, with the atoms at rest and no spin. η is that tensor's asymmetry, from 0 to 1, and near 1 the sign of C_Q means little. Q is 2.85783 for ²H, −25.58 for ¹⁷O, 772 for ¹¹⁵In, 107 for ⁷¹Ga and 122 for ⁶⁷Zn, in mb (Pyykkö, Mol. Phys. 116, 1328, 2018), the last good to 8%. The cores are frozen, so their polarisation is left out. The atoms described are any H, any hydroxyl's O, the nearest metal to any H on metal and, where electrons are trapped, the nearby metal or pair of metals whose spheres gain most s electrons in r²SCAN. Beside an H, those must also match the metals that hold the electrons in our DFT code. If that leaves no O or no metal, the most changed one is added, which is that within 4 Å whose 1s level the defect moves most, up or down. In, Ga and Zn count as bonded to O within 2.65, 2.35 and 2.5 Å, and to H within 2.45, 2.2 and 2.25, and H to O within 1.3. Against PySCF's r²SCAN with all electrons in 11 small molecules, the gradients at In, Ga and Zn were on average 10 to 12% too small with the usual potentials, and 2 to 4% with semicore ones, which free the next s and p shells. With either they were about 4% too small at O, and 3% too large at H. In four cells of amorphous InGaZnO₄, semicore potentials raised In's by 10%, Ga's by 9% and Zn's by 4%. No value here is corrected for that. In five defects' cells with the usual potentials, a cutoff of 600 eV or four k-points moved an element's in r²SCAN by under 1% on average. No larger cell was tried, and no second code has repeated a film. Against seven measured couplings of Zn, Ga and O in crystalline oxides and hydroxides, r²SCAN's median miss was 20%, which misses our bar of 15%, LAK's 20% and HSE06's 18%. r²SCAN's were 20 to 26% too small at three Ga, 43% at the one Zn, and up to 17% too large at three O. With semicore potentials, which we tried afterwards, its median miss was 18%. We found none at In or H, or in a film."], "members": [{"member": "cell 1, site 129, O 144 (Zn3)", "r²SCAN": 3.8, "LAK": 4.14, "HSE06": 3.82}, {"member": "cell 1, site 89, O 108 (Zn3)", "r²SCAN": 6.02, "LAK": 6.42, "HSE06": 6.03}, {"member": "cell 1, site 91, O 132 (InZn)", "r²SCAN": 4.86, "LAK": 5.1, "HSE06": 4.94}, {"member": "cell 1, site 94, O 130 (InZn)", "note": "Its form leaves a lasting rearrangement of the film. Its form lies over another that a wider search found at its site.", "r²SCAN": 3.74, "LAK": 4.09, "HSE06": 3.71}, {"member": "cell 1, site 94, from a later search, O 130 (In2Zn)", "note": "Its form leaves a lasting rearrangement of the film.", "r²SCAN": 4.49, "LAK": 4.7, "HSE06": 4.58}, {"member": "cell 2, site 113, O 85 (InZn2)", "r²SCAN": 4.66, "LAK": 4.97, "HSE06": 4.69}, {"member": "cell 2, site 122, O 138 (Zn3)", "r²SCAN": 3.8, "LAK": 4.22, "HSE06": 3.81}, {"member": "cell 2, site 130, O 118 (InZn2)", "note": "Its form lies over another that a wider search found at its site.", "r²SCAN": 5.52, "LAK": 5.89, "HSE06": 5.54}, {"member": "cell 2, site 141, O 86 (Zn3)", "r²SCAN": 3.11, "LAK": 3.51, "HSE06": 3.11}, {"member": "cell 3, site 102, O 135 (Zn3)", "note": "Its form leaves a lasting rearrangement of the film.", "r²SCAN": 4.21, "LAK": 4.47, "HSE06": 4.29}, {"member": "cell 3, site 128, O 129 (Zn3)", "note": "Its form lies over another that a wider search found at its site.", "r²SCAN": 6.16, "LAK": 6.59, "HSE06": 6.2}, {"member": "cell 3, site 128, from a later search, O 129 (Zn3)", "note": "Its form leaves a lasting rearrangement of the film.", "r²SCAN": 5.1, "LAK": 5.45, "HSE06": 5.18}, {"member": "cell 3, site 77, O 88 (In2Zn)", "note": "Its form leaves a lasting rearrangement of the film.", "r²SCAN": 3.84, "LAK": 4.21, "HSE06": 3.86}, {"member": "cell 4, site 100, O 96 (InZn2)", "r²SCAN": 5.76, "LAK": 6.12, "HSE06": 5.78}, {"member": "cell 4, site 120, O 131 (Zn3)", "note": "Its form leaves a lasting rearrangement of the film.", "r²SCAN": 5.9, "LAK": 6.21, "HSE06": 5.95}, {"member": "cell 4, site 144, O 119 (Zn3)", "r²SCAN": 4.24, "LAK": 4.51, "HSE06": 4.31}, {"member": "cell 4, site 77, O 130 (Zn3)", "note": "Its form leaves a lasting rearrangement of the film. Its form lies over another that a wider search found at its site.", "r²SCAN": 4.62, "LAK": 4.89, "HSE06": 4.7}, {"member": "cell 4, site 77, from a later search, O 130 (Zn3)", "note": "Its form leaves a lasting rearrangement of the film.", "r²SCAN": 2.45, "LAK": 2.6, "HSE06": 2.5}, {"r²SCAN": 5.23, "LAK": 5.54, "HSE06": 5.26}, {"member": "cell 5, site 138, O 101 (In2Zn)", "r²SCAN": 2.22, "LAK": 2.37, "HSE06": 2.17}, {"member": "cell 5, site 72, O 143 (In2Zn)", "r²SCAN": 3.32, "LAK": 3.62, "HSE06": 3.33}, {"member": "cell 5, site 93, O 104 (In2Zn)", "r²SCAN": 5.6, "LAK": 6.01, "HSE06": 5.59}, {"member": "cell 6, site 104, O 98 (InZn)", "note": "Its form leaves a lasting rearrangement of the film. Its form lies over another that a wider search found at its site.", "r²SCAN": 5.11, "LAK": 5.36, "HSE06": 5.13}, {"member": "cell 6, site 104, from a later search, O 98 (InZn)", "note": "Its form leaves a lasting rearrangement of the film.", "r²SCAN": 4.94, "LAK": 5.21, "HSE06": 4.95}, {"member": "cell 6, site 133, O 87 (InZn2)", "note": "Its form leaves a lasting rearrangement of the film.", "r²SCAN": 3.79, "LAK": 4.11, "HSE06": 3.85}, {"member": "cell 6, site 146, O 150 (InZn2)", "r²SCAN": 5.66, "LAK": 6.05, "HSE06": 5.67}, {"member": "cell 6, site 74, O 85 (InZn2)"}, {"member": "cell 7, site 129, O 142 (Zn3)", "r²SCAN": 5.91, "LAK": 6.24, "HSE06": 5.99}, {"member": "cell 7, site 131, O 86 (In3)", "note": "Its form lies over another that a wider search found at its site.", "r²SCAN": 5.95, "LAK": 6.33, "HSE06": 5.89}, {"member": "cell 7, site 83, O 76 (InZn2)", "r²SCAN": 6.65, "LAK": 7.0, "HSE06": 6.65}, {"member": "cell 7, site 93, O 109 (InZn2)", "note": "Its form lies over another that a wider search found at its site.", "r²SCAN": 3.41, "LAK": 3.79, "HSE06": 3.44}]}, {"quantity": "the size of ¹⁷O's C_Q at a hydroxyl's O at charge −1 (with two electrons trapped on metals), in MHz", "methods_and_checks": ["Plane-wave PAW DFT in VASP 6.6.1, with the potentials In_d, Ga_d_GW, Zn, O and H, at 450 eV, in a periodic amorphous cell of about 72 metal atoms, made self-consistent at the one k-point (¼, ¼, ¼). Each run begins with a rough one in PBEsol, which in a charged cell gives a BRMIX warning, as it starts from neutral atoms. Every run is a single point at a structure that r²SCAN relaxed in our DFT code, in a cell that a learned potential had quenched. A defect's structure is a minimum from a search about one site. It needn't be the lowest there, nor its charge the stable one. The cell has one defect for about 100 O, and a uniform background cancels any charge. Its O are matched to the perfect film's by the least movement, which also names any vacant site, and a distance from the defect is from the nearest of that site and its H. r²SCAN and LAK are meta-GGAs, and HSE06 is a screened hybrid. A quadrupole coupling, as NMR sees it, is C_Q = eQV_zz/h, where V_zz is the largest principal value in size of the electric field gradient at the nucleus, with the atoms at rest and no spin. η is that tensor's asymmetry, from 0 to 1, and near 1 the sign of C_Q means little. Q is 2.85783 for ²H, −25.58 for ¹⁷O, 772 for ¹¹⁵In, 107 for ⁷¹Ga and 122 for ⁶⁷Zn, in mb (Pyykkö, Mol. Phys. 116, 1328, 2018), the last good to 8%. The cores are frozen, so their polarisation is left out. The atoms described are any H, any hydroxyl's O, the nearest metal to any H on metal and, where electrons are trapped, the nearby metal or pair of metals whose spheres gain most s electrons in r²SCAN. Beside an H, those must also match the metals that hold the electrons in our DFT code. If that leaves no O or no metal, the most changed one is added, which is that within 4 Å whose 1s level the defect moves most, up or down. In, Ga and Zn count as bonded to O within 2.65, 2.35 and 2.5 Å, and to H within 2.45, 2.2 and 2.25, and H to O within 1.3. Against PySCF's r²SCAN with all electrons in 11 small molecules, the gradients at In, Ga and Zn were on average 10 to 12% too small with the usual potentials, and 2 to 4% with semicore ones, which free the next s and p shells. With either they were about 4% too small at O, and 3% too large at H. In four cells of amorphous InGaZnO₄, semicore potentials raised In's by 10%, Ga's by 9% and Zn's by 4%. No value here is corrected for that. In five defects' cells with the usual potentials, a cutoff of 600 eV or four k-points moved an element's in r²SCAN by under 1% on average. No larger cell was tried, and no second code has repeated a film. Against seven measured couplings of Zn, Ga and O in crystalline oxides and hydroxides, r²SCAN's median miss was 20%, which misses our bar of 15%, LAK's 20% and HSE06's 18%. r²SCAN's were 20 to 26% too small at three Ga, 43% at the one Zn, and up to 17% too large at three O. With semicore potentials, which we tried afterwards, its median miss was 18%. We found none at In or H, or in a film."], "members": [{"member": "cell 1, site 129, O 80 (InZn2)", "note": "Its form is shallow in r²SCAN, and may ionise in a larger cell. Its form leaves a lasting rearrangement of the film. Its form is of a sort that in HSE06 is almost never as stable as charge +1, except in Ga-rich films with no In.", "r²SCAN": 5.53, "LAK": 5.87, "HSE06": 5.58}, {"member": "cell 1, site 89, O 145 (InZn2)", "note": "Its form is shallow in r²SCAN, and may ionise in a larger cell. Its form is of a sort that in HSE06 is almost never as stable as charge +1, except in Ga-rich films with no In.", "r²SCAN": 4.65, "LAK": 4.88, "HSE06": 4.41}, {"member": "cell 1, site 91, O 123 (InZn2)", "note": "Its form is shallow in r²SCAN, and may ionise in a larger cell. Its form leaves a lasting rearrangement of the film. Its form lies over another that a wider search found at its site. Its form is of a sort that in HSE06 is almost never as stable as charge +1, except in Ga-rich films with no In.", "r²SCAN": 3.21, "LAK": 3.59, "HSE06": 3.22}, {"member": "cell 1, site 91, from a search of the whole cell, O 132 (InZn2)", "note": "Its form is shallow in r²SCAN, and may ionise in a larger cell. Its form leaves a lasting rearrangement of the film. Its form is of a sort that in HSE06 is almost never as stable as charge +1, except in Ga-rich films with no In.", "r²SCAN": 5.81, "LAK": 6.04, "HSE06": 5.96}, {"member": "cell 1, site 94, O 94 (InZn)", "note": "Its form leaves a lasting rearrangement of the film. Its form is of a sort that in HSE06 is almost never as stable as charge +1, except in Ga-rich films with no In.", "r²SCAN": 6.37, "LAK": 6.72, "HSE06": 6.39}, {"member": "cell 2, site 113, O 136 (InZn2)", "note": "Its form is shallow in r²SCAN, and may ionise in a larger cell. Its form is of a sort that in HSE06 is almost never as stable as charge +1, except in Ga-rich films with no In.", "r²SCAN": 3.81, "LAK": 4.06, "HSE06": 3.79}, {"member": "cell 2, site 122, O 145 (In2Zn)", "note": "Its form is shallow in r²SCAN, and may ionise in a larger cell. Its form leaves a lasting rearrangement of the film. Its form is of a sort that in HSE06 is almost never as stable as charge +1, except in Ga-rich films with no In.", "r²SCAN": 1.89, "LAK": 2.06, "HSE06": 2.01}, {"member": "cell 2, site 130, O 134 (InZn2)", "note": "Its form is shallow in r²SCAN, and may ionise in a larger cell. Its form leaves a lasting rearrangement of the film. Its form is of a sort that in HSE06 is almost never as stable as charge +1, except in Ga-rich films with no In.", "r²SCAN": 5.99, "LAK": 6.2, "HSE06": 5.95}, {"member": "cell 2, site 141, O 136 (InZn2)", "note": "Its form is shallow in r²SCAN, and may ionise in a larger cell. Its form is of a sort that in HSE06 is almost never as stable as charge +1, except in Ga-rich films with no In.", "r²SCAN": 3.64, "LAK": 4.02, "HSE06": 3.65}, {"member": "cell 3, site 102, O 130 (In3)", "note": "Its form is shallow in r²SCAN, and may ionise in a larger cell. Its form is of a sort that in HSE06 is almost never as stable as charge +1, except in Ga-rich films with no In.", "LAK": 5.11}, {"member": "cell 3, site 128, O 95 (In2Zn)", "note": "Its form is shallow in r²SCAN, and may ionise in a larger cell. Its form leaves a lasting rearrangement of the film. Its form is of a sort that in HSE06 is almost never as stable as charge +1, except in Ga-rich films with no In.", "r²SCAN": 5.94, "LAK": 6.37, "HSE06": 5.89}, {"member": "cell 3, site 134, O 74 (Zn3)", "note": "Its form is shallow in r²SCAN, and may ionise in a larger cell. Its form is of a sort that in HSE06 is almost never as stable as charge +1, except in Ga-rich films with no In.", "r²SCAN": 3.1, "LAK": 3.41}, {"member": "cell 3, site 77, O 90 (InZn2)", "note": "Its form is shallow in r²SCAN, and may ionise in a larger cell. Its form is of a sort that in HSE06 is almost never as stable as charge +1, except in Ga-rich films with no In.", "r²SCAN": 5.69, "LAK": 6.06, "HSE06": 5.71}, {"member": "cell 4, site 100, O 109 (InZn)", "note": "Its form is shallow in r²SCAN, and may ionise in a larger cell. Its form is of a sort that in HSE06 is almost never as stable as charge +1, except in Ga-rich films with no In.", "r²SCAN": 6.78, "LAK": 6.5, "HSE06": 6.96}, {"member": "cell 4, site 120, O 118 (InZn2)", "note": "Its form is shallow in r²SCAN, and may ionise in a larger cell. Its form is of a sort that in HSE06 is almost never as stable as charge +1, except in Ga-rich films with no In.", "r²SCAN": 5.15, "LAK": 5.45, "HSE06": 5.14}, {"member": "cell 4, site 144, O 151 (Zn3)", "note": "Its form is shallow in r²SCAN, and may ionise in a larger cell. Its form lies over another that a wider search found at its site. Its form is of a sort that in HSE06 is almost never as stable as charge +1, except in Ga-rich films with no In.", "r²SCAN": 5.16, "LAK": 5.42, "HSE06": 5.02}, {"member": "cell 4, site 77, O 125 (Zn3)", "note": "Its form is shallow in r²SCAN, and may ionise in a larger cell. Its form leaves a lasting rearrangement of the film. Its form is of a sort that in HSE06 is almost never as stable as charge +1, except in Ga-rich films with no In.", "r²SCAN": 5.18, "LAK": 5.47, "HSE06": 5.27}, {"note": "Its form is shallow in r²SCAN, and may ionise in a larger cell. Its form is of a sort that in HSE06 is almost never as stable as charge +1, except in Ga-rich films with no In."}, {"member": "cell 5, site 138, O 138 (InZn2)", "note": "Its form is shallow in r²SCAN, and may ionise in a larger cell. Its form is of a sort that in HSE06 is almost never as stable as charge +1, except in Ga-rich films with no In.", "r²SCAN": 4.9, "LAK": 5.32, "HSE06": 5.02}, {"member": "cell 5, site 72, O 127 (Zn2)", "note": "Its form is shallow in r²SCAN, and may ionise in a larger cell. Its form leaves a lasting rearrangement of the film. Its form is of a sort that in HSE06 is almost never as stable as charge +1, except in Ga-rich films with no In.", "r²SCAN": 6.43, "LAK": 6.75, "HSE06": 6.51}, {"member": "cell 5, site 93, O 95 (Zn3)", "note": "Its form is shallow in r²SCAN, and may ionise in a larger cell. Its form leaves a lasting rearrangement of the film. Its form lies over another that a wider search found at its site. Its form is of a sort that in HSE06 is almost never as stable as charge +1, except in Ga-rich films with no In.", "r²SCAN": 5.88, "LAK": 6.07, "HSE06": 5.92}, {"member": "cell 6, site 104, O 126 (InZn2)", "note": "Its form is shallow in r²SCAN, and may ionise in a larger cell. Its form leaves a lasting rearrangement of the film. Its form is of a sort that in HSE06 is almost never as stable as charge +1, except in Ga-rich films with no In.", "r²SCAN": 3.61, "LAK": 3.96, "HSE06": 3.67}, {"member": "cell 6, site 133, O 133 (In2Zn)", "note": "Its form is shallow in r²SCAN, and may ionise in a larger cell. Its form leaves a lasting rearrangement of the film. Its form is of a sort that in HSE06 is almost never as stable as charge +1, except in Ga-rich films with no In.", "r²SCAN": 5.87, "LAK": 6.17, "HSE06": 5.85}, {"member": "cell 6, site 146, O 146 (Zn3)", "note": "Its form is shallow in r²SCAN, and may ionise in a larger cell. Its form leaves a lasting rearrangement of the film. Its form is of a sort that in HSE06 is almost never as stable as charge +1, except in Ga-rich films with no In.", "r²SCAN": 6.89, "LAK": 7.3, "HSE06": 6.96}, {"member": "cell 6, site 74, O 106 (InZn2)", "note": "Its form is shallow in r²SCAN, and may ionise in a larger cell. Its form leaves a lasting rearrangement of the film. Its form is of a sort that in HSE06 is almost never as stable as charge +1, except in Ga-rich films with no In.", "r²SCAN": 7.11, "LAK": 7.55, "HSE06": 7.14}, {"member": "cell 7, site 129, O 145 (Zn3)", "note": "Its form is shallow in r²SCAN, and may ionise in a larger cell. Its form is of a sort that in HSE06 is almost never as stable as charge +1, except in Ga-rich films with no In.", "r²SCAN": 4.18, "LAK": 4.51, "HSE06": 4.2}, {"member": "cell 7, site 131, O 103 (InZn3)", "note": "Its form is shallow in r²SCAN, and may ionise in a larger cell. Its form is of a sort that in HSE06 is almost never as stable as charge +1, except in Ga-rich films with no In.", "LAK": 5.13, "HSE06": 4.8}, {"member": "cell 7, site 83, O 102 (Zn3)", "note": "Its form is shallow in r²SCAN, and may ionise in a larger cell. Its form leaves a lasting rearrangement of the film. Its form is of a sort that in HSE06 is almost never as stable as charge +1, except in Ga-rich films with no In.", "r²SCAN": 5.5, "LAK": 5.79, "HSE06": 5.59}, {"member": "cell 7, site 93, O 134 (InZn2)", "note": "Its form is shallow in r²SCAN, and may ionise in a larger cell. Its form lies over another that a wider search found at its site. Its form is of a sort that in HSE06 is almost never as stable as charge +1, except in Ga-rich films with no In.", "r²SCAN": 5.97, "LAK": 6.36, "HSE06": 5.98}]}, {"quantity": "the size of ⁶⁷Zn's C_Q at a metal with a share of the trapped electrons at charge −1 (with two electrons trapped on metals), in MHz", "methods_and_checks": ["Plane-wave PAW DFT in VASP 6.6.1, with the potentials In_d, Ga_d_GW, Zn, O and H, at 450 eV, in a periodic amorphous cell of about 72 metal atoms, made self-consistent at the one k-point (¼, ¼, ¼). Each run begins with a rough one in PBEsol, which in a charged cell gives a BRMIX warning, as it starts from neutral atoms. Every run is a single point at a structure that r²SCAN relaxed in our DFT code, in a cell that a learned potential had quenched. A defect's structure is a minimum from a search about one site. It needn't be the lowest there, nor its charge the stable one. The cell has one defect for about 100 O, and a uniform background cancels any charge. Its O are matched to the perfect film's by the least movement, which also names any vacant site, and a distance from the defect is from the nearest of that site and its H. r²SCAN and LAK are meta-GGAs, and HSE06 is a screened hybrid. A quadrupole coupling, as NMR sees it, is C_Q = eQV_zz/h, where V_zz is the largest principal value in size of the electric field gradient at the nucleus, with the atoms at rest and no spin. η is that tensor's asymmetry, from 0 to 1, and near 1 the sign of C_Q means little. Q is 2.85783 for ²H, −25.58 for ¹⁷O, 772 for ¹¹⁵In, 107 for ⁷¹Ga and 122 for ⁶⁷Zn, in mb (Pyykkö, Mol. Phys. 116, 1328, 2018), the last good to 8%. The cores are frozen, so their polarisation is left out. The atoms described are any H, any hydroxyl's O, the nearest metal to any H on metal and, where electrons are trapped, the nearby metal or pair of metals whose spheres gain most s electrons in r²SCAN. Beside an H, those must also match the metals that hold the electrons in our DFT code. If that leaves no O or no metal, the most changed one is added, which is that within 4 Å whose 1s level the defect moves most, up or down. In, Ga and Zn count as bonded to O within 2.65, 2.35 and 2.5 Å, and to H within 2.45, 2.2 and 2.25, and H to O within 1.3. Against PySCF's r²SCAN with all electrons in 11 small molecules, the gradients at In, Ga and Zn were on average 10 to 12% too small with the usual potentials, and 2 to 4% with semicore ones, which free the next s and p shells. With either they were about 4% too small at O, and 3% too large at H. In four cells of amorphous InGaZnO₄, semicore potentials raised In's by 10%, Ga's by 9% and Zn's by 4%. No value here is corrected for that. In five defects' cells with the usual potentials, a cutoff of 600 eV or four k-points moved an element's in r²SCAN by under 1% on average. No larger cell was tried, and no second code has repeated a film. Against seven measured couplings of Zn, Ga and O in crystalline oxides and hydroxides, r²SCAN's median miss was 20%, which misses our bar of 15%, LAK's 20% and HSE06's 18%. r²SCAN's were 20 to 26% too small at three Ga, 43% at the one Zn, and up to 17% too large at three O. With semicore potentials, which we tried afterwards, its median miss was 18%. We found none at In or H, or in a film."], "members": [{"member": "cell 1, site 129, Zn 28 (3 O)", "note": "Its form is shallow in r²SCAN, and may ionise in a larger cell. Its form leaves a lasting rearrangement of the film. Its form is of a sort that in HSE06 is almost never as stable as charge +1, except in Ga-rich films with no In.", "r²SCAN": 18.5, "LAK": 19.5, "HSE06": 20.0}, {"member": "cell 1, site 129, Zn 57 (3 O)", "note": "Its form is shallow in r²SCAN, and may ionise in a larger cell. Its form leaves a lasting rearrangement of the film. Its form is of a sort that in HSE06 is almost never as stable as charge +1, except in Ga-rich films with no In.", "r²SCAN": 24.3, "LAK": 25.5, "HSE06": 26.0}, {"member": "cell 1, site 89, Zn 30 (3 O)", "note": "Its form is shallow in r²SCAN, and may ionise in a larger cell. Its form is of a sort that in HSE06 is almost never as stable as charge +1, except in Ga-rich films with no In.", "r²SCAN": 17.4, "LAK": 18.2, "HSE06": 18.7}, {"member": "cell 1, site 89, Zn 67 (3 O)", "note": "Its form is shallow in r²SCAN, and may ionise in a larger cell. Its form is of a sort that in HSE06 is almost never as stable as charge +1, except in Ga-rich films with no In.", "r²SCAN": 13.8, "LAK": 14.7, "HSE06": 15.7}, {"member": "cell 4, site 100, Zn 64 (3 O)", "note": "Its form is shallow in r²SCAN, and may ionise in a larger cell. Its form is of a sort that in HSE06 is almost never as stable as charge +1, except in Ga-rich films with no In.", "r²SCAN": 34.5, "LAK": 34.7, "HSE06": 35.3}, {"member": "cell 4, site 120, Zn 67 (3 O)", "note": "Its form is shallow in r²SCAN, and may ionise in a larger cell. Its form is of a sort that in HSE06 is almost never as stable as charge +1, except in Ga-rich films with no In.", "r²SCAN": 11.7, "LAK": 12.4, "HSE06": 12.5}, {"member": "cell 4, site 120, Zn 69 (3 O)", "note": "Its form is shallow in r²SCAN, and may ionise in a larger cell. Its form is of a sort that in HSE06 is almost never as stable as charge +1, except in Ga-rich films with no In.", "r²SCAN": 10.6, "LAK": 11.4, "HSE06": 11.7}, {"member": "cell 4, site 144, Zn 51 (3 O)", "note": "Its form is shallow in r²SCAN, and may ionise in a larger cell. Its form lies over another that a wider search found at its site. Its form is of a sort that in HSE06 is almost never as stable as charge +1, except in Ga-rich films with no In.", "r²SCAN": 27.5, "LAK": 28.0, "HSE06": 28.0}, {"member": "cell 4, site 144, Zn 59 (3 O)", "note": "Its form is shallow in r²SCAN, and may ionise in a larger cell. Its form lies over another that a wider search found at its site. Its form is of a sort that in HSE06 is almost never as stable as charge +1, except in Ga-rich films with no In.", "r²SCAN": 13.9, "LAK": 15.2, "HSE06": 15.6}, {"note": "Its form is shallow in r²SCAN, and may ionise in a larger cell. Its form is of a sort that in HSE06 is almost never as stable as charge +1, except in Ga-rich films with no In."}, {"member": "cell 5, site 72, Zn 23 (3 O)", "note": "Its form is shallow in r²SCAN, and may ionise in a larger cell. Its form leaves a lasting rearrangement of the film. Its form is of a sort that in HSE06 is almost never as stable as charge +1, except in Ga-rich films with no In.", "r²SCAN": 30.7, "LAK": 31.5, "HSE06": 31.6}, {"member": "cell 6, site 133, Zn 51 (3 O)", "note": "Its form is shallow in r²SCAN, and may ionise in a larger cell. Its form leaves a lasting rearrangement of the film. Its form is of a sort that in HSE06 is almost never as stable as charge +1, except in Ga-rich films with no In.", "r²SCAN": 27.0, "LAK": 27.8, "HSE06": 27.8}, {"member": "cell 6, site 146, Zn 23 (3 O)", "note": "Its form is shallow in r²SCAN, and may ionise in a larger cell. Its form leaves a lasting rearrangement of the film. Its form is of a sort that in HSE06 is almost never as stable as charge +1, except in Ga-rich films with no In.", "r²SCAN": 22.2, "LAK": 23.5, "HSE06": 23.5}, {"member": "cell 6, site 146, Zn 67 (3 O)", "note": "Its form is shallow in r²SCAN, and may ionise in a larger cell. Its form leaves a lasting rearrangement of the film. Its form is of a sort that in HSE06 is almost never as stable as charge +1, except in Ga-rich films with no In.", "r²SCAN": 43.1, "LAK": 44.5, "HSE06": 44.5}, {"member": "cell 6, site 74, Zn 62 (3 O)", "note": "Its form is shallow in r²SCAN, and may ionise in a larger cell. Its form leaves a lasting rearrangement of the film. Its form is of a sort that in HSE06 is almost never as stable as charge +1, except in Ga-rich films with no In.", "r²SCAN": 20.3, "LAK": 19.2, "HSE06": 18.8}, {"member": "cell 7, site 129, Zn 23 (3 O)", "note": "Its form is shallow in r²SCAN, and may ionise in a larger cell. Its form is of a sort that in HSE06 is almost never as stable as charge +1, except in Ga-rich films with no In.", "r²SCAN": 31.4, "LAK": 32.2, "HSE06": 32.2}, {"member": "cell 7, site 129, Zn 33 (3 O)", "note": "Its form is shallow in r²SCAN, and may ionise in a larger cell. Its form is of a sort that in HSE06 is almost never as stable as charge +1, except in Ga-rich films with no In.", "r²SCAN": 21.0, "LAK": 21.9, "HSE06": 22.5}, {"member": "cell 7, site 83, Zn 37 (3 O)", "note": "Its form is shallow in r²SCAN, and may ionise in a larger cell. Its form leaves a lasting rearrangement of the film. Its form is of a sort that in HSE06 is almost never as stable as charge +1, except in Ga-rich films with no In.", "r²SCAN": 18.7, "LAK": 19.2, "HSE06": 19.0}, {"member": "cell 7, site 83, Zn 52 (3 O)", "note": "Its form is shallow in r²SCAN, and may ionise in a larger cell. Its form leaves a lasting rearrangement of the film. Its form is of a sort that in HSE06 is almost never as stable as charge +1, except in Ga-rich films with no In.", "r²SCAN": 29.9, "LAK": 31.2, "HSE06": 31.2}, {"member": "cell 7, site 93, Zn 50 (3 O)", "note": "Its form is shallow in r²SCAN, and may ionise in a larger cell. Its form lies over another that a wider search found at its site. Its form is of a sort that in HSE06 is almost never as stable as charge +1, except in Ga-rich films with no In.", "r²SCAN": 10.1, "LAK": 11.0, "HSE06": 11.3}]}, {"quantity": "the size of ⁶⁷Zn's C_Q at the most changed metal within 4 Å at charge +1, in MHz", "methods_and_checks": ["Plane-wave PAW DFT in VASP 6.6.1, with the potentials In_d, Ga_d_GW, Zn, O and H, at 450 eV, in a periodic amorphous cell of about 72 metal atoms, made self-consistent at the one k-point (¼, ¼, ¼). Each run begins with a rough one in PBEsol, which in a charged cell gives a BRMIX warning, as it starts from neutral atoms. Every run is a single point at a structure that r²SCAN relaxed in our DFT code, in a cell that a learned potential had quenched. A defect's structure is a minimum from a search about one site. It needn't be the lowest there, nor its charge the stable one. The cell has one defect for about 100 O, and a uniform background cancels any charge. Its O are matched to the perfect film's by the least movement, which also names any vacant site, and a distance from the defect is from the nearest of that site and its H. r²SCAN and LAK are meta-GGAs, and HSE06 is a screened hybrid. A quadrupole coupling, as NMR sees it, is C_Q = eQV_zz/h, where V_zz is the largest principal value in size of the electric field gradient at the nucleus, with the atoms at rest and no spin. η is that tensor's asymmetry, from 0 to 1, and near 1 the sign of C_Q means little. Q is 2.85783 for ²H, −25.58 for ¹⁷O, 772 for ¹¹⁵In, 107 for ⁷¹Ga and 122 for ⁶⁷Zn, in mb (Pyykkö, Mol. Phys. 116, 1328, 2018), the last good to 8%. The cores are frozen, so their polarisation is left out. The atoms described are any H, any hydroxyl's O, the nearest metal to any H on metal and, where electrons are trapped, the nearby metal or pair of metals whose spheres gain most s electrons in r²SCAN. Beside an H, those must also match the metals that hold the electrons in our DFT code. If that leaves no O or no metal, the most changed one is added, which is that within 4 Å whose 1s level the defect moves most, up or down. In, Ga and Zn count as bonded to O within 2.65, 2.35 and 2.5 Å, and to H within 2.45, 2.2 and 2.25, and H to O within 1.3. Against PySCF's r²SCAN with all electrons in 11 small molecules, the gradients at In, Ga and Zn were on average 10 to 12% too small with the usual potentials, and 2 to 4% with semicore ones, which free the next s and p shells. With either they were about 4% too small at O, and 3% too large at H. In four cells of amorphous InGaZnO₄, semicore potentials raised In's by 10%, Ga's by 9% and Zn's by 4%. No value here is corrected for that. In five defects' cells with the usual potentials, a cutoff of 600 eV or four k-points moved an element's in r²SCAN by under 1% on average. No larger cell was tried, and no second code has repeated a film. Against seven measured couplings of Zn, Ga and O in crystalline oxides and hydroxides, r²SCAN's median miss was 20%, which misses our bar of 15%, LAK's 20% and HSE06's 18%. r²SCAN's were 20 to 26% too small at three Ga, 43% at the one Zn, and up to 17% too large at three O. With semicore potentials, which we tried afterwards, its median miss was 18%. We found none at In or H, or in a film."], "members": [{"member": "cell 1, site 129, Zn 29 (4 O)", "r²SCAN": 12.5, "LAK": 12.8, "HSE06": 13.0}, {"member": "cell 1, site 89, Zn 52 (4 O)", "r²SCAN": 7.5, "LAK": 7.8, "HSE06": 7.8}, {"member": "cell 1, site 91, Zn 22 (3 O)", "r²SCAN": 41.9, "LAK": 42.9, "HSE06": 42.6}, {"member": "cell 1, site 94, Zn 20 (4 O)", "note": "Its form leaves a lasting rearrangement of the film. Its form lies over another that a wider search found at its site.", "r²SCAN": 22.4, "LAK": 22.9, "HSE06": 23.4}, {"member": "cell 2, site 113, Zn 41 (4 O)", "r²SCAN": 17.1, "LAK": 17.5, "HSE06": 17.8}, {"member": "cell 2, site 122, Zn 65 (4 O)", "r²SCAN": 38.5, "LAK": 39.2, "HSE06": 38.5}, {"member": "cell 2, site 130, Zn 52 (4 O)", "note": "Its form lies over another that a wider search found at its site.", "r²SCAN": 24.1, "LAK": 24.8, "HSE06": 24.7}, {"member": "cell 2, site 141, Zn 18 (4 O)", "r²SCAN": 19.7, "LAK": 20.2, "HSE06": 20.3}, {"member": "cell 3, site 102, Zn 42 (4 O)", "note": "Its form leaves a lasting rearrangement of the film.", "LAK": 26.0, "HSE06": 26.1}, {"member": "cell 3, site 128, Zn 55 (3 O)", "note": "Its form lies over another that a wider search found at its site.", "r²SCAN": 39.4, "LAK": 40.3, "HSE06": 40.2}, {"member": "cell 3, site 128, from a later search, Zn 61 (4 O)", "note": "Its form leaves a lasting rearrangement of the film.", "r²SCAN": 10.8, "LAK": 11.0, "HSE06": 11.2}, {"member": "cell 3, site 77, Zn 39 (4 O)", "note": "Its form leaves a lasting rearrangement of the film.", "r²SCAN": 38.6, "LAK": 39.5, "HSE06": 40.2}, {"member": "cell 4, site 100, Zn 63 (4 O)", "r²SCAN": 21.0, "LAK": 21.5, "HSE06": 21.3}, {"member": "cell 4, site 120, Zn 71 (4 O)", "note": "Its form leaves a lasting rearrangement of the film.", "r²SCAN": 26.9, "LAK": 27.5, "HSE06": 28.1}, {"member": "cell 4, site 144, Zn 57 (4 O)", "r²SCAN": 24.4, "LAK": 25.0, "HSE06": 25.0}, {"member": "cell 4, site 77, Zn 24 (4 O)", "note": "Its form leaves a lasting rearrangement of the film. Its form lies over another that a wider search found at its site.", "r²SCAN": 10.0, "LAK": 10.3, "HSE06": 10.3}, {"member": "cell 4, site 77, from a later search, Zn 20 (4 O)", "note": "Its form leaves a lasting rearrangement of the film.", "r²SCAN": 17.1, "LAK": 17.3, "HSE06": 17.6}, {"r²SCAN": 24.0, "LAK": 24.5, "HSE06": 24.4}, {"member": "cell 5, site 72, Zn 23 (3 O)", "r²SCAN": 56.5, "LAK": 57.4, "HSE06": 57.2}, {"member": "cell 6, site 104, Zn 44 (3 O)", "note": "Its form leaves a lasting rearrangement of the film. Its form lies over another that a wider search found at its site.", "r²SCAN": 54.7, "LAK": 55.7, "HSE06": 55.6}, {"member": "cell 6, site 104, from a later search, Zn 44 (3 O)", "note": "Its form leaves a lasting rearrangement of the film.", "r²SCAN": 56.5, "LAK": 57.5, "HSE06": 57.4}, {"member": "cell 6, site 146, Zn 37 (4 O)", "r²SCAN": 29.9, "LAK": 30.4, "HSE06": 30.4}, {"member": "cell 6, site 74, Zn 34 (4 O)"}, {"member": "cell 7, site 129, Zn 32 (4 O)", "r²SCAN": 10.5, "LAK": 10.8, "HSE06": 10.8}, {"member": "cell 7, site 93, Zn 20 (4 O)", "note": "Its form lies over another that a wider search found at its site.", "r²SCAN": 16.3, "LAK": 16.7, "HSE06": 16.5}]}, {"quantity": "the size of ⁶⁷Zn's C_Q at the nearest metal to an H on metal at charge −1, in MHz", "methods_and_checks": ["Plane-wave PAW DFT in VASP 6.6.1, with the potentials In_d, Ga_d_GW, Zn, O and H, at 450 eV, in a periodic amorphous cell of about 72 metal atoms, made self-consistent at the one k-point (¼, ¼, ¼). Each run begins with a rough one in PBEsol, which in a charged cell gives a BRMIX warning, as it starts from neutral atoms. Every run is a single point at a structure that r²SCAN relaxed in our DFT code, in a cell that a learned potential had quenched. A defect's structure is a minimum from a search about one site. It needn't be the lowest there, nor its charge the stable one. The cell has one defect for about 100 O, and a uniform background cancels any charge. Its O are matched to the perfect film's by the least movement, which also names any vacant site, and a distance from the defect is from the nearest of that site and its H. r²SCAN and LAK are meta-GGAs, and HSE06 is a screened hybrid. A quadrupole coupling, as NMR sees it, is C_Q = eQV_zz/h, where V_zz is the largest principal value in size of the electric field gradient at the nucleus, with the atoms at rest and no spin. η is that tensor's asymmetry, from 0 to 1, and near 1 the sign of C_Q means little. Q is 2.85783 for ²H, −25.58 for ¹⁷O, 772 for ¹¹⁵In, 107 for ⁷¹Ga and 122 for ⁶⁷Zn, in mb (Pyykkö, Mol. Phys. 116, 1328, 2018), the last good to 8%. The cores are frozen, so their polarisation is left out. The atoms described are any H, any hydroxyl's O, the nearest metal to any H on metal and, where electrons are trapped, the nearby metal or pair of metals whose spheres gain most s electrons in r²SCAN. Beside an H, those must also match the metals that hold the electrons in our DFT code. If that leaves no O or no metal, the most changed one is added, which is that within 4 Å whose 1s level the defect moves most, up or down. In, Ga and Zn count as bonded to O within 2.65, 2.35 and 2.5 Å, and to H within 2.45, 2.2 and 2.25, and H to O within 1.3. Against PySCF's r²SCAN with all electrons in 11 small molecules, the gradients at In, Ga and Zn were on average 10 to 12% too small with the usual potentials, and 2 to 4% with semicore ones, which free the next s and p shells. With either they were about 4% too small at O, and 3% too large at H. In four cells of amorphous InGaZnO₄, semicore potentials raised In's by 10%, Ga's by 9% and Zn's by 4%. No value here is corrected for that. In five defects' cells with the usual potentials, a cutoff of 600 eV or four k-points moved an element's in r²SCAN by under 1% on average. No larger cell was tried, and no second code has repeated a film. Against seven measured couplings of Zn, Ga and O in crystalline oxides and hydroxides, r²SCAN's median miss was 20%, which misses our bar of 15%, LAK's 20% and HSE06's 18%. r²SCAN's were 20 to 26% too small at three Ga, 43% at the one Zn, and up to 17% too large at three O. With semicore potentials, which we tried afterwards, its median miss was 18%. We found none at In or H, or in a film."], "members": [{"member": "cell 1, site 129, Zn 71 (3 O and 1 H)", "note": "Its form is of a sort that usually isn't the lowest at this charge.", "r²SCAN": 15.2, "LAK": 15.7, "HSE06": 16.0}, {"member": "cell 1, site 89, Zn 67 (4 O and 1 H)", "note": "Its form is of a sort that usually isn't the lowest at this charge.", "r²SCAN": 22.6, "LAK": 23.2, "HSE06": 23.8}, {"member": "cell 1, site 91, Zn 61 (3 O and 1 H)", "note": "Its form is of a sort that usually isn't the lowest at this charge.", "r²SCAN": 11.3, "LAK": 11.9, "HSE06": 11.6}, {"member": "cell 1, site 94, Zn 42 (4 O and 1 H)", "note": "Its form leaves a lasting rearrangement of the film. Its form is of a sort that usually isn't the lowest at this charge.", "r²SCAN": 17.6, "LAK": 18.5, "HSE06": 18.5}, {"member": "cell 2, site 113, Zn 44 (4 O and 1 H)", "note": "Its form is of a sort that usually isn't the lowest at this charge.", "r²SCAN": 7.3, "LAK": 7.7, "HSE06": 7.7}, {"member": "cell 2, site 122, Zn 28 (5 O and 1 H)", "note": "Its form leaves a lasting rearrangement of the film. Its form is of a sort that usually isn't the lowest at this charge.", "r²SCAN": 14.2, "LAK": 14.8, "HSE06": 14.8}, {"member": "cell 2, site 130, Zn 19 (3 O and 1 H)", "note": "Its form leaves a lasting rearrangement of the film. Its form is of a sort that usually isn't the lowest at this charge.", "r²SCAN": 10.3, "LAK": 10.6, "HSE06": 10.5}, {"member": "cell 2, site 141, Zn 56 (3 O and 1 H)", "note": "Its form leaves a lasting rearrangement of the film. Its form is of a sort that usually isn't the lowest at this charge.", "r²SCAN": 15.9, "LAK": 16.3, "HSE06": 16.1}, {"member": "cell 3, site 102, Zn 67 (4 O and 1 H)", "note": "Its form is of a sort that usually isn't the lowest at this charge.", "r²SCAN": 21.1, "LAK": 21.8, "HSE06": 22.1}, {"member": "cell 3, site 134, Zn 55 (3 O and 1 H)", "note": "Its form is of a sort that usually isn't the lowest at this charge.", "r²SCAN": 16.2, "LAK": 16.2, "HSE06": 16.8}, {"member": "cell 3, site 77, Zn 52 (3 O and 1 H)", "note": "Its form leaves a lasting rearrangement of the film. Its form is of a sort that usually isn't the lowest at this charge.", "r²SCAN": 17.5, "LAK": 17.8, "HSE06": 18.1}, {"member": "cell 4, site 100, Zn 18 (3 O and 1 H)", "note": "Its form is of a sort that usually isn't the lowest at this charge.", "r²SCAN": 16.1, "LAK": 16.6, "HSE06": 16.9}, {"member": "cell 4, site 120, Zn 22 (3 O and 1 H)", "note": "Its form is of a sort that usually isn't the lowest at this charge.", "r²SCAN": 16.7, "LAK": 17.1, "HSE06": 17.3}, {"member": "cell 4, site 144, Zn 60 (3 O and 1 H)", "note": "Its form is of a sort that usually isn't the lowest at this charge.", "r²SCAN": 16.1, "LAK": 16.4, "HSE06": 16.2}, {"member": "cell 4, site 77, Zn 71 (3 O and 1 H)", "note": "Its form leaves a lasting rearrangement of the film. Its form is of a sort that usually isn't the lowest at this charge.", "r²SCAN": 14.9, "LAK": 15.1, "HSE06": 15.4}, {"note": "Its form is of a sort that usually isn't the lowest at this charge.", "r²SCAN": 19.2, "LAK": 19.3, "HSE06": 19.7}, {"member": "cell 5, site 138, Zn 31 (4 O and 1 H)", "note": "Its form is shallow in r²SCAN, and may ionise in a larger cell. Its form is of a sort that usually isn't the lowest at this charge.", "r²SCAN": 7.8, "LAK": 8.3, "HSE06": 8.6}, {"member": "cell 5, site 72, Zn 50 (3 O and 1 H)", "note": "Its form leaves a lasting rearrangement of the film. Its form is of a sort that usually isn't the lowest at this charge.", "r²SCAN": 12.1, "LAK": 12.3, "HSE06": 12.4}, {"member": "cell 5, site 93, Zn 51 (3 O and 1 H)", "note": "Its form is of a sort that usually isn't the lowest at this charge.", "r²SCAN": 27.4, "LAK": 28.3, "HSE06": 28.3}, {"member": "cell 6, site 104, Zn 49 (3 O and 1 H)", "note": "Its form is of a sort that usually isn't the lowest at this charge.", "r²SCAN": 18.9, "LAK": 18.8, "HSE06": 19.0}, {"member": "cell 6, site 146, Zn 23 (3 O and 1 H)", "note": "Its form leaves a lasting rearrangement of the film. Its form is of a sort that usually isn't the lowest at this charge.", "r²SCAN": 22.8, "LAK": 23.2, "HSE06": 23.2}, {"member": "cell 6, site 74, Zn 51 (3 O and 1 H)", "note": "Its form leaves a lasting rearrangement of the film. Its form is of a sort that usually isn't the lowest at this charge.", "r²SCAN": 26.4, "LAK": 26.8, "HSE06": 27.8}, {"member": "cell 7, site 129, Zn 36 (3 O and 1 H)", "note": "Its form is of a sort that usually isn't the lowest at this charge.", "r²SCAN": 15.5, "LAK": 16.1, "HSE06": 16.5}, {"member": "cell 7, site 131, Zn 53 (3 O and 1 H)", "note": "Its form is of a sort that usually isn't the lowest at this charge.", "r²SCAN": 7.0, "LAK": 7.3, "HSE06": 7.6}, {"member": "cell 7, site 83, Zn 21 (3 O and 1 H)", "note": "Its form is of a sort that usually isn't the lowest at this charge. Its form relaxes to another structure in HSE06.", "r²SCAN": 44.1, "LAK": 45.0, "HSE06": 45.3}, {"member": "cell 7, site 93, Zn 25 (3 O and 1 H)", "note": "Its form is of a sort that usually isn't the lowest at this charge.", "r²SCAN": 15.5, "LAK": 16.1, "HSE06": 16.1}], "agreement": {"margin": 0.2, "all methods": {"on_each_member's_sign": {"agree": 26, "disagree": 0}, "on_each_pair's_order": {"agree": 306, "disagree": 2, "too_close_to_tell": 17}}, "LAK against r²SCAN": {"on_each_member's_sign": {"agree": 26, "disagree": 0}, "on_each_pair's_order": {"agree": 312, "disagree": 0, "too_close_to_tell": 13}, "mean_difference": 0.442, "mean_absolute_difference_as_percent_of_the_mean_size": 2.6, "mean_absolute_difference_in_changes_between_members_as_percent_of_their_mean_size": 3.8}, "HSE06 against r²SCAN": {"on_each_member's_sign": {"agree": 26, "disagree": 0}, "on_each_pair's_order": {"agree": 309, "disagree": 2, "too_close_to_tell": 14}, "mean_difference": 0.638, "mean_absolute_difference_as_percent_of_the_mean_size": 3.7, "mean_absolute_difference_in_changes_between_members_as_percent_of_their_mean_size": 5.2}}}, {"quantity": "the size of ¹¹⁵In's C_Q at a metal with a share of the trapped electrons at charge −1 (with two electrons trapped on metals), in MHz", "methods_and_checks": ["Plane-wave PAW DFT in VASP 6.6.1, with the potentials In_d, Ga_d_GW, Zn, O and H, at 450 eV, in a periodic amorphous cell of about 72 metal atoms, made self-consistent at the one k-point (¼, ¼, ¼). Each run begins with a rough one in PBEsol, which in a charged cell gives a BRMIX warning, as it starts from neutral atoms. Every run is a single point at a structure that r²SCAN relaxed in our DFT code, in a cell that a learned potential had quenched. A defect's structure is a minimum from a search about one site. It needn't be the lowest there, nor its charge the stable one. The cell has one defect for about 100 O, and a uniform background cancels any charge. Its O are matched to the perfect film's by the least movement, which also names any vacant site, and a distance from the defect is from the nearest of that site and its H. r²SCAN and LAK are meta-GGAs, and HSE06 is a screened hybrid. A quadrupole coupling, as NMR sees it, is C_Q = eQV_zz/h, where V_zz is the largest principal value in size of the electric field gradient at the nucleus, with the atoms at rest and no spin. η is that tensor's asymmetry, from 0 to 1, and near 1 the sign of C_Q means little. Q is 2.85783 for ²H, −25.58 for ¹⁷O, 772 for ¹¹⁵In, 107 for ⁷¹Ga and 122 for ⁶⁷Zn, in mb (Pyykkö, Mol. Phys. 116, 1328, 2018), the last good to 8%. The cores are frozen, so their polarisation is left out. The atoms described are any H, any hydroxyl's O, the nearest metal to any H on metal and, where electrons are trapped, the nearby metal or pair of metals whose spheres gain most s electrons in r²SCAN. Beside an H, those must also match the metals that hold the electrons in our DFT code. If that leaves no O or no metal, the most changed one is added, which is that within 4 Å whose 1s level the defect moves most, up or down. In, Ga and Zn count as bonded to O within 2.65, 2.35 and 2.5 Å, and to H within 2.45, 2.2 and 2.25, and H to O within 1.3. Against PySCF's r²SCAN with all electrons in 11 small molecules, the gradients at In, Ga and Zn were on average 10 to 12% too small with the usual potentials, and 2 to 4% with semicore ones, which free the next s and p shells. With either they were about 4% too small at O, and 3% too large at H. In four cells of amorphous InGaZnO₄, semicore potentials raised In's by 10%, Ga's by 9% and Zn's by 4%. No value here is corrected for that. In five defects' cells with the usual potentials, a cutoff of 600 eV or four k-points moved an element's in r²SCAN by under 1% on average. No larger cell was tried, and no second code has repeated a film. Against seven measured couplings of Zn, Ga and O in crystalline oxides and hydroxides, r²SCAN's median miss was 20%, which misses our bar of 15%, LAK's 20% and HSE06's 18%. r²SCAN's were 20 to 26% too small at three Ga, 43% at the one Zn, and up to 17% too large at three O. With semicore potentials, which we tried afterwards, its median miss was 18%. We found none at In or H, or in a film."], "members": [{"member": "cell 1, site 91, In 4 (4 O)", "note": "Its form is shallow in r²SCAN, and may ionise in a larger cell. Its form leaves a lasting rearrangement of the film. Its form lies over another that a wider search found at its site. Its form is of a sort that in HSE06 is almost never as stable as charge +1, except in Ga-rich films with no In.", "r²SCAN": 306.0, "LAK": 317.0, "HSE06": 326.0}, {"member": "cell 1, site 91, In 5 (4 O)", "note": "Its form is shallow in r²SCAN, and may ionise in a larger cell. Its form leaves a lasting rearrangement of the film. Its form lies over another that a wider search found at its site. Its form is of a sort that in HSE06 is almost never as stable as charge +1, except in Ga-rich films with no In.", "r²SCAN": 159.0, "LAK": 167.0, "HSE06": 174.0}, {"member": "cell 1, site 91, from a search of the whole cell, In 14 (4 O)", "note": "Its form is shallow in r²SCAN, and may ionise in a larger cell. Its form leaves a lasting rearrangement of the film. Its form is of a sort that in HSE06 is almost never as stable as charge +1, except in Ga-rich films with no In.", "r²SCAN": 133.0, "LAK": 146.0, "HSE06": 146.0}, {"member": "cell 1, site 94, In 8 (4 O)", "note": "Its form leaves a lasting rearrangement of the film. Its form is of a sort that in HSE06 is almost never as stable as charge +1, except in Ga-rich films with no In.", "r²SCAN": 176.0, "LAK": 186.0, "HSE06": 189.0}, {"member": "cell 2, site 113, In 6 (5 O)", "note": "Its form is shallow in r²SCAN, and may ionise in a larger cell. Its form is of a sort that in HSE06 is almost never as stable as charge +1, except in Ga-rich films with no In.", "r²SCAN": 144.0, "LAK": 140.0, "HSE06": 154.0}, {"member": "cell 2, site 122, In 17 (4 O)", "note": "Its form is shallow in r²SCAN, and may ionise in a larger cell. Its form leaves a lasting rearrangement of the film. Its form is of a sort that in HSE06 is almost never as stable as charge +1, except in Ga-rich films with no In.", "r²SCAN": 131.0, "LAK": 148.0, "HSE06": 143.0}, {"member": "cell 2, site 130, In 16 (3 O)", "note": "Its form is shallow in r²SCAN, and may ionise in a larger cell. Its form leaves a lasting rearrangement of the film. Its form is of a sort that in HSE06 is almost never as stable as charge +1, except in Ga-rich films with no In.", "r²SCAN": 348.0, "LAK": 367.0, "HSE06": 381.0}, {"member": "cell 2, site 141, In 16 (4 O)", "note": "Its form is shallow in r²SCAN, and may ionise in a larger cell. Its form is of a sort that in HSE06 is almost never as stable as charge +1, except in Ga-rich films with no In.", "r²SCAN": 216.0, "LAK": 237.0, "HSE06": 247.0}, {"member": "cell 3, site 102, In 13 (3 O)", "note": "Its form is shallow in r²SCAN, and may ionise in a larger cell. Its form is of a sort that in HSE06 is almost never as stable as charge +1, except in Ga-rich films with no In.", "r²SCAN": 240.0, "LAK": 221.0, "HSE06": 235.0}, {"member": "cell 3, site 128, In 6 (4 O)", "note": "Its form is shallow in r²SCAN, and may ionise in a larger cell. Its form leaves a lasting rearrangement of the film. Its form is of a sort that in HSE06 is almost never as stable as charge +1, except in Ga-rich films with no In.", "r²SCAN": 246.0, "LAK": 257.0, "HSE06": 269.0}, {"member": "cell 3, site 134, In 1 (3 O)", "note": "Its form is shallow in r²SCAN, and may ionise in a larger cell. Its form is of a sort that in HSE06 is almost never as stable as charge +1, except in Ga-rich films with no In.", "r²SCAN": 392.0, "LAK": 409.0, "HSE06": 419.0}, {"member": "cell 3, site 77, In 15 (5 O)", "note": "Its form is shallow in r²SCAN, and may ionise in a larger cell. Its form is of a sort that in HSE06 is almost never as stable as charge +1, except in Ga-rich films with no In.", "r²SCAN": 147.0, "LAK": 165.0, "HSE06": 164.0}, {"member": "cell 3, site 77, In 7 (4 O)", "note": "Its form is shallow in r²SCAN, and may ionise in a larger cell. Its form is of a sort that in HSE06 is almost never as stable as charge +1, except in Ga-rich films with no In.", "r²SCAN": 183.0, "LAK": 194.0, "HSE06": 196.0}, {"member": "cell 4, site 100, In 10 (3 O)", "note": "Its form is shallow in r²SCAN, and may ionise in a larger cell. Its form is of a sort that in HSE06 is almost never as stable as charge +1, except in Ga-rich films with no In.", "r²SCAN": 252.0, "LAK": 269.0, "HSE06": 282.0}, {"member": "cell 4, site 77, In 7 (4 O)", "note": "Its form is shallow in r²SCAN, and may ionise in a larger cell. Its form leaves a lasting rearrangement of the film. Its form is of a sort that in HSE06 is almost never as stable as charge +1, except in Ga-rich films with no In.", "r²SCAN": 115.0, "LAK": 127.0, "HSE06": 126.0}, {"note": "Its form is shallow in r²SCAN, and may ionise in a larger cell. Its form is of a sort that in HSE06 is almost never as stable as charge +1, except in Ga-rich films with no In."}, {"member": "cell 5, site 138, In 1 (4 O)", "note": "Its form is shallow in r²SCAN, and may ionise in a larger cell. Its form is of a sort that in HSE06 is almost never as stable as charge +1, except in Ga-rich films with no In.", "r²SCAN": 203.0, "LAK": 220.0, "HSE06": 225.0}, {"member": "cell 5, site 138, In 10 (4 O)", "note": "Its form is shallow in r²SCAN, and may ionise in a larger cell. Its form is of a sort that in HSE06 is almost never as stable as charge +1, except in Ga-rich films with no In.", "r²SCAN": 242.0, "LAK": 243.0, "HSE06": 259.0}, {"member": "cell 5, site 72, In 3 (3 O)", "note": "Its form is shallow in r²SCAN, and may ionise in a larger cell. Its form leaves a lasting rearrangement of the film. Its form is of a sort that in HSE06 is almost never as stable as charge +1, except in Ga-rich films with no In.", "r²SCAN": 377.0, "LAK": 394.0, "HSE06": 402.0}, {"member": "cell 5, site 93, In 7 (4 O)", "note": "Its form is shallow in r²SCAN, and may ionise in a larger cell. Its form leaves a lasting rearrangement of the film. Its form lies over another that a wider search found at its site. Its form is of a sort that in HSE06 is almost never as stable as charge +1, except in Ga-rich films with no In.", "r²SCAN": 172.0, "LAK": 184.0, "HSE06": 194.0}, {"member": "cell 6, site 104, In 2 (3 O)", "note": "Its form is shallow in r²SCAN, and may ionise in a larger cell. Its form leaves a lasting rearrangement of the film. Its form is of a sort that in HSE06 is almost never as stable as charge +1, except in Ga-rich films with no In.", "r²SCAN": 318.0, "LAK": 318.0, "HSE06": 338.0}, {"member": "cell 6, site 133, In 3 (4 O)", "note": "Its form is shallow in r²SCAN, and may ionise in a larger cell. Its form leaves a lasting rearrangement of the film. Its form is of a sort that in HSE06 is almost never as stable as charge +1, except in Ga-rich films with no In.", "r²SCAN": 299.0, "LAK": 311.0, "HSE06": 317.0}, {"member": "cell 6, site 74, In 10 (4 O)", "note": "Its form is shallow in r²SCAN, and may ionise in a larger cell. Its form leaves a lasting rearrangement of the film. Its form is of a sort that in HSE06 is almost never as stable as charge +1, except in Ga-rich films with no In.", "r²SCAN": 124.0, "LAK": 131.0, "HSE06": 137.0}, {"member": "cell 7, site 131, In 7 (4 O)", "note": "Its form is shallow in r²SCAN, and may ionise in a larger cell. Its form is of a sort that in HSE06 is almost never as stable as charge +1, except in Ga-rich films with no In.", "r²SCAN": 156.0, "LAK": 167.0, "HSE06": 161.0}, {"member": "cell 7, site 93, In 17 (5 O)", "note": "Its form is shallow in r²SCAN, and may ionise in a larger cell. Its form lies over another that a wider search found at its site. Its form is of a sort that in HSE06 is almost never as stable as charge +1, except in Ga-rich films with no In.", "r²SCAN": 121.0, "LAK": 128.0, "HSE06": 133.0}]}, {"quantity": "the size of ¹¹⁵In's C_Q at the most changed metal within 4 Å at charge +1, in MHz", "methods_and_checks": ["Plane-wave PAW DFT in VASP 6.6.1, with the potentials In_d, Ga_d_GW, Zn, O and H, at 450 eV, in a periodic amorphous cell of about 72 metal atoms, made self-consistent at the one k-point (¼, ¼, ¼). Each run begins with a rough one in PBEsol, which in a charged cell gives a BRMIX warning, as it starts from neutral atoms. Every run is a single point at a structure that r²SCAN relaxed in our DFT code, in a cell that a learned potential had quenched. A defect's structure is a minimum from a search about one site. It needn't be the lowest there, nor its charge the stable one. The cell has one defect for about 100 O, and a uniform background cancels any charge. Its O are matched to the perfect film's by the least movement, which also names any vacant site, and a distance from the defect is from the nearest of that site and its H. r²SCAN and LAK are meta-GGAs, and HSE06 is a screened hybrid. A quadrupole coupling, as NMR sees it, is C_Q = eQV_zz/h, where V_zz is the largest principal value in size of the electric field gradient at the nucleus, with the atoms at rest and no spin. η is that tensor's asymmetry, from 0 to 1, and near 1 the sign of C_Q means little. Q is 2.85783 for ²H, −25.58 for ¹⁷O, 772 for ¹¹⁵In, 107 for ⁷¹Ga and 122 for ⁶⁷Zn, in mb (Pyykkö, Mol. Phys. 116, 1328, 2018), the last good to 8%. The cores are frozen, so their polarisation is left out. The atoms described are any H, any hydroxyl's O, the nearest metal to any H on metal and, where electrons are trapped, the nearby metal or pair of metals whose spheres gain most s electrons in r²SCAN. Beside an H, those must also match the metals that hold the electrons in our DFT code. If that leaves no O or no metal, the most changed one is added, which is that within 4 Å whose 1s level the defect moves most, up or down. In, Ga and Zn count as bonded to O within 2.65, 2.35 and 2.5 Å, and to H within 2.45, 2.2 and 2.25, and H to O within 1.3. Against PySCF's r²SCAN with all electrons in 11 small molecules, the gradients at In, Ga and Zn were on average 10 to 12% too small with the usual potentials, and 2 to 4% with semicore ones, which free the next s and p shells. With either they were about 4% too small at O, and 3% too large at H. In four cells of amorphous InGaZnO₄, semicore potentials raised In's by 10%, Ga's by 9% and Zn's by 4%. No value here is corrected for that. In five defects' cells with the usual potentials, a cutoff of 600 eV or four k-points moved an element's in r²SCAN by under 1% on average. No larger cell was tried, and no second code has repeated a film. Against seven measured couplings of Zn, Ga and O in crystalline oxides and hydroxides, r²SCAN's median miss was 20%, which misses our bar of 15%, LAK's 20% and HSE06's 18%. r²SCAN's were 20 to 26% too small at three Ga, 43% at the one Zn, and up to 17% too large at three O. With semicore potentials, which we tried afterwards, its median miss was 18%. We found none at In or H, or in a film."], "members": [{"member": "cell 1, site 94, from a later search, In 4 (5 O)", "note": "Its form leaves a lasting rearrangement of the film.", "r²SCAN": 191.0, "LAK": 188.0, "HSE06": 202.0}, {"member": "cell 5, site 138, In 8 (6 O)", "r²SCAN": 226.0, "LAK": 227.0, "HSE06": 239.0}, {"member": "cell 5, site 93, In 12 (6 O)", "r²SCAN": 272.0, "LAK": 269.0}, {"member": "cell 6, site 133, In 16 (5 O)", "note": "Its form leaves a lasting rearrangement of the film.", "r²SCAN": 202.0, "LAK": 200.0, "HSE06": 213.0}, {"member": "cell 7, site 131, In 11 (6 O)", "note": "Its form lies over another that a wider search found at its site.", "r²SCAN": 33.0, "LAK": 35.0, "HSE06": 36.0}, {"member": "cell 7, site 83, In 0 (5 O)", "r²SCAN": 293.0, "LAK": 291.0, "HSE06": 312.0}]}, {"quantity": "the size of ¹¹⁵In's C_Q at the nearest metal to an H on metal at charge −1, in MHz", "methods_and_checks": ["Plane-wave PAW DFT in VASP 6.6.1, with the potentials In_d, Ga_d_GW, Zn, O and H, at 450 eV, in a periodic amorphous cell of about 72 metal atoms, made self-consistent at the one k-point (¼, ¼, ¼). Each run begins with a rough one in PBEsol, which in a charged cell gives a BRMIX warning, as it starts from neutral atoms. Every run is a single point at a structure that r²SCAN relaxed in our DFT code, in a cell that a learned potential had quenched. A defect's structure is a minimum from a search about one site. It needn't be the lowest there, nor its charge the stable one. The cell has one defect for about 100 O, and a uniform background cancels any charge. Its O are matched to the perfect film's by the least movement, which also names any vacant site, and a distance from the defect is from the nearest of that site and its H. r²SCAN and LAK are meta-GGAs, and HSE06 is a screened hybrid. A quadrupole coupling, as NMR sees it, is C_Q = eQV_zz/h, where V_zz is the largest principal value in size of the electric field gradient at the nucleus, with the atoms at rest and no spin. η is that tensor's asymmetry, from 0 to 1, and near 1 the sign of C_Q means little. Q is 2.85783 for ²H, −25.58 for ¹⁷O, 772 for ¹¹⁵In, 107 for ⁷¹Ga and 122 for ⁶⁷Zn, in mb (Pyykkö, Mol. Phys. 116, 1328, 2018), the last good to 8%. The cores are frozen, so their polarisation is left out. The atoms described are any H, any hydroxyl's O, the nearest metal to any H on metal and, where electrons are trapped, the nearby metal or pair of metals whose spheres gain most s electrons in r²SCAN. Beside an H, those must also match the metals that hold the electrons in our DFT code. If that leaves no O or no metal, the most changed one is added, which is that within 4 Å whose 1s level the defect moves most, up or down. In, Ga and Zn count as bonded to O within 2.65, 2.35 and 2.5 Å, and to H within 2.45, 2.2 and 2.25, and H to O within 1.3. Against PySCF's r²SCAN with all electrons in 11 small molecules, the gradients at In, Ga and Zn were on average 10 to 12% too small with the usual potentials, and 2 to 4% with semicore ones, which free the next s and p shells. With either they were about 4% too small at O, and 3% too large at H. In four cells of amorphous InGaZnO₄, semicore potentials raised In's by 10%, Ga's by 9% and Zn's by 4%. No value here is corrected for that. In five defects' cells with the usual potentials, a cutoff of 600 eV or four k-points moved an element's in r²SCAN by under 1% on average. No larger cell was tried, and no second code has repeated a film. Against seven measured couplings of Zn, Ga and O in crystalline oxides and hydroxides, r²SCAN's median miss was 20%, which misses our bar of 15%, LAK's 20% and HSE06's 18%. r²SCAN's were 20 to 26% too small at three Ga, 43% at the one Zn, and up to 17% too large at three O. With semicore potentials, which we tried afterwards, its median miss was 18%. We found none at In or H, or in a film."], "members": [{"member": "cell 3, site 128, In 5 (5 O and 1 H)", "note": "Its form is of a sort that usually isn't the lowest at this charge.", "r²SCAN": 122.0, "LAK": 123.0, "HSE06": 128.0}, {"member": "cell 6, site 133, In 3 (4 O and 1 H)", "note": "Its form is of a sort that usually isn't the lowest at this charge.", "r²SCAN": 304.0, "LAK": 302.0, "HSE06": 318.0}], "agreement": {"margin": 2.0, "all methods": {"on_each_member's_sign": {"agree": 2, "disagree": 0}, "on_each_pair's_order": {"agree": 1, "disagree": 0}}, "LAK against r²SCAN": {"on_each_member's_sign": {"agree": 2, "disagree": 0}, "on_each_pair's_order": {"agree": 1, "disagree": 0}, "mean_difference": -0.5, "mean_absolute_difference_as_percent_of_the_mean_size": 0.7, "mean_absolute_difference_in_changes_between_members_as_percent_of_their_mean_size": 1.6}, "HSE06 against r²SCAN": {"on_each_member's_sign": {"agree": 2, "disagree": 0}, "on_each_pair's_order": {"agree": 1, "disagree": 0}, "mean_difference": 10.0, "mean_absolute_difference_as_percent_of_the_mean_size": 4.7, "mean_absolute_difference_in_changes_between_members_as_percent_of_their_mean_size": 4.4}}}]}